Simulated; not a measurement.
{"material": "Re in Pt at 500 K", "family": "solutes at the grain boundaries of a chip's metals", "design": {"metal": "Pt", "solute": "Re", "kelvin": 500}, "subject": "A solute's segregation to high-angle grain boundaries of a metal", "method": "The DFT code: r²SCAN with PAW at 420 eV and Gaussian smearing of 0.2 eV, extrapolated to none, with spin where the host is Ni, and a starting spin on solutes that may keep one. One solute lies in a cube of 108 atoms, or at one of three high-angle boundaries in a periodic bicrystal of 88 to 100. The learned potential PET-OMat (or PET-MAD, for O and F in Ni) picks up to four sites at each, and DFT relaxes them. The boundaries' widths, the harmonic vibrations and the thermal expansion come from such a potential. White and Coghlan's isotherm combines the sites. Each energy is corrected, from DFT's stress, for the strain that the cell would release if the grain could swell or the boundary widen. The boundary's stiffness is the potential's.", "check_against_measurements": {"summary": "Fourteen pairs, eleven in Cu or Ni and one each in Al, Pt and Nb, were compared with tracer diffusion, Auger spectra, microanalysis and boundary energies (among them Divinski and co-workers' on Ag, Bi, Ge and Ni in Cu), whose methods can differ by 0.3 eV, and by 0.9 for Fe in Cu. The change between two solutes, which was tested only in Cu and Ni, was 0.28 eV off, against 0.46 for predicting no change (in Cu alone, 0.27 against 0.34), with 17 of 18 large changes in the right direction, and our values were on average 0.2 eV too strong, and up to 0.5, or 0.7 for Co in Nb, a metal that isn't offered because one of our boundaries in it is unsound. The measured values were about 0.6 of ours, so the error grows with the strength, and none stronger than −1.1 eV was checked outside Fe. In Fe, which isn't offered, ten pairs did worse than predicting no change (0.55 against 0.35). Six more pairs, whose measurements are probably only bounds, came out 0.2 to 0.7 eV stronger than those, and nothing checks a solute in Ag, the deepest site or the added volume. The clean boundaries' energies, which the reports print, failed a check against hot metals (0.92 J/m² in Cu, against 0.63).", "properties": {"free energy of segregation to the boundaries": {"bar": "missed, with an error in a change of 0.28 eV on the fourteen pairs that we picked after seeing the measurements and before calculating, which is just at the bar and beats the 0.46 of predicting no change, and of 0.47 eV, with 12 of 18 large changes in the right direction, under the rules as first written, where predicting no change gives 0.39", "least_change_taken_as_resolved": "0.55 eV"}}, "failed": {"a clean boundary's energy": "an error in a change of 0.60 in the logarithm, against a bar of 0.30 and 0.50 for predicting no change"}}, "limits": "Three ordered boundaries stand for a polycrystal's. The sites fill independently, so solutes neither attract nor repel one another, beyond their own images 7 to 10 Å away. Whether the solute would dissolve or precipitate isn't tested. A site is set aside if the boundary rebuilds around it and stays so without the solute. In the small cell one grain can slide about 1 Å towards a solute. Such sites are kept, and their number is rough. A solute with no preference comes out near −0.05 eV, since the sites that are counted can make several monolayers. A solute with spin starts from one state in each cell, and no lower one is sought. In test cells of non-magnetic metals, of which only Cu's had a grain boundary, other starts lowered none by more than 0.13 eV, except Co in Au (0.7 eV).", "values": [{"property": "volume that one dissolved atom adds", "value": -1.159, "unit": "Å³"}, {"property": "free energy of segregation to the boundaries", "value": -0.096, "unit": "eV"}, {"property": "segregation energy at the deepest site that was calculated", "value": -0.36, "unit": "eV"}], "free_energy_of_segregation_eV_by_kelvin": {"400": -0.131, "500": -0.096, "600": -0.065, "700": -0.038, "800": -0.014, "900": 0.007}, "report": "Pt is fcc here, with a = 3.940 Å and a bulk modulus of 272 GPa.\nIn the grain, Re (in place of one Pt, 12 neighbours at 2.74 Å and the next at 3.97) changes the volume by -1.16 Å³, or -8% of one Pt atom's. The learned potential PET-OMat relaxed that cell, and r²SCAN relaxed it further.\nThe energy to move one Re from the grain to each site, without vibrations, so that a negative one attracts it. The learned potential PET-OMat picked and first relaxed these sites, and r²SCAN in the DFT code relaxed them further wherever its forces asked for that. A site's number names a place in that clean boundary, and is the same for every solute in this metal. Its count can take in other sites that are nearly alike.\n  Σ5(210) tilt, clean 0.95 J/m² at 0 K:\n    -0.36 eV, counted as 5.8 sites/nm² (in place of one Pt, 0.1 Å from site 1, 9 neighbours at 2.40–2.71 Å and the next at 3.32)\n    -0.26 eV, counted as 5.8 sites/nm² (in place of one Pt, 0.2 Å from site 2, 10 neighbours at 2.40–3.10 Å and the next at 3.73)\n    +0.02 eV, counted as 5.8 sites/nm² (in place of one Pt, 0.1 Å from site 6, 12 neighbours at 2.64–2.80 Å and the next at 3.91)\n  Σ9(221) tilt, clean 0.64 J/m² at 0 K:\n    -0.08 eV, counted as 4.3 sites/nm² (in place of one Pt, 0.1 Å from site 1, with like sites only 2.79 Å apart, 10 neighbours at 2.53–2.76 Å and the next at 3.85)\n    -0.05 eV, counted as 4.3 sites/nm² (in place of one Pt, 0.1 Å from site 1, with like sites only 2.79 Å apart, 10 neighbours at 2.55–2.76 Å and the next at 3.86)\n    +0.07 eV, counted as 8.6 sites/nm² (in place of one Pt, 0.0 Å from site 5, with like sites only 2.76 Å apart, 12 neighbours at 2.72–2.87 Å and the next at 3.86)\n  Σ5(100) twist, clean 0.62 J/m² at 0 K:\n    -0.31 eV, counted as 2.6 sites/nm² (in place of one Pt, 0.0 Å from site 4, 12 neighbours at 2.71–2.73 Å and the next at 4.00)\n    -0.00 eV, counted as 20.6 sites/nm² (in place of one Pt, 0.1 Å from site 3, with like sites only 2.73 Å apart, 12 neighbours at 2.68–2.90 Å and the next at 3.94)\n    +0.11 eV, counted as 20.6 sites/nm² (in place of one Pt, 0.2 Å from site 1, with like sites only 2.56 Å apart, 10 neighbours at 2.49–2.97 Å and the next at 3.66)\nTo the three boundaries together, at 500 K and a quarter of a monolayer, the free energy of segregation is -0.10 eV. It would be -0.20 without the vibrations and thermal expansion, which are the learned potential's, on the structures that it relaxed.", "cells": [{"cell": "clean grain", "k_mesh": [6, 6, 6], "energy_eV": -1353972.806777636, "stress_GPa": [[-0.2623, 0.0, -0.0], [0.0, -0.2623, 0.0], [-0.0, 0.0, -0.2623]], "total_site_moment_bohr_magnetons": 0.0, "start_made_by": "the ideal lattice", "start_angstrom": {"symbols": ["Pt", "Pt", "Pt", "Pt", "Pt", "Pt", "Pt", "Pt", "Pt", "Pt", "Pt", "Pt", "Pt", "Pt", "Pt", "Pt", "Pt", "Pt", "Pt", "Pt", "Pt", "Pt", "Pt", "Pt", "Pt", "Pt", "Pt", "Pt", "Pt", "Pt", "Pt", "Pt", "Pt", "Pt", "Pt", "Pt", "Pt", "Pt", "Pt", "Pt", "Pt", "Pt", "Pt", "Pt", "Pt", "Pt", "Pt", "Pt", "Pt", "Pt", "Pt", "Pt", "Pt", "Pt", "Pt", "Pt", "Pt", "Pt", "Pt", "Pt", "Pt", "Pt", "Pt", "Pt", "Pt", "Pt", "Pt", "Pt", "Pt", "Pt", "Pt", "Pt", "Pt", "Pt", "Pt", "Pt", "Pt", "Pt", "Pt", "Pt", "Pt", "Pt", "Pt", "Pt", "Pt", "Pt", "Pt", "Pt", "Pt", "Pt", "Pt", "Pt", "Pt", "Pt", "Pt", "Pt", "Pt", "Pt", "Pt", "Pt", "Pt", "Pt", "Pt", "Pt", "Pt", "Pt", "Pt", "Pt"], "cell": [[11.8194, 0.0, 0.0], [0.0, 11.8194, 0.0], [0.0, 0.0, 11.8194]], "positions": [[0.0, 0.0, 0.0], [0.0, 1.9699, 1.9699], [1.9699, 0.0, 1.9699], [1.9699, 1.9699, 0.0], [0.0, 0.0, 3.9398], [0.0, 1.9699, 5.9097], [1.9699, 0.0, 5.9097], [1.9699, 1.9699, 3.9398], [0.0, 0.0, 7.8796], [0.0, 1.9699, 9.8495], [1.9699, 0.0, 9.8495], [1.9699, 1.9699, 7.8796], [0.0, 3.9398, 0.0], [0.0, 5.9097, 1.9699], [1.9699, 3.9398, 1.9699], [1.9699, 5.9097, 0.0], [0.0, 3.9398, 3.9398], [0.0, 5.9097, 5.9097], [1.9699, 3.9398, 5.9097], [1.9699, 5.9097, 3.9398], [0.0, 3.9398, 7.8796], [0.0, 5.9097, 9.8495], [1.9699, 3.9398, 9.8495], [1.9699, 5.9097, 7.8796], [0.0, 7.8796, 0.0], [0.0, 9.8495, 1.9699], [1.9699, 7.8796, 1.9699], [1.9699, 9.8495, 0.0], [0.0, 7.8796, 3.9398], [0.0, 9.8495, 5.9097], [1.9699, 7.8796, 5.9097], [1.9699, 9.8495, 3.9398], [0.0, 7.8796, 7.8796], [0.0, 9.8495, 9.8495], [1.9699, 7.8796, 9.8495], [1.9699, 9.8495, 7.8796], [3.9398, 0.0, 0.0], [3.9398, 1.9699, 1.9699], [5.9097, 0.0, 1.9699], [5.9097, 1.9699, 0.0], [3.9398, 0.0, 3.9398], [3.9398, 1.9699, 5.9097], [5.9097, 0.0, 5.9097], [5.9097, 1.9699, 3.9398], [3.9398, 0.0, 7.8796], [3.9398, 1.9699, 9.8495], [5.9097, 0.0, 9.8495], [5.9097, 1.9699, 7.8796], [3.9398, 3.9398, 0.0], [3.9398, 5.9097, 1.9699], [5.9097, 3.9398, 1.9699], [5.9097, 5.9097, 0.0], [3.9398, 3.9398, 3.9398], [3.9398, 5.9097, 5.9097], [5.9097, 3.9398, 5.9097], [5.9097, 5.9097, 3.9398], [3.9398, 3.9398, 7.8796], [3.9398, 5.9097, 9.8495], [5.9097, 3.9398, 9.8495], [5.9097, 5.9097, 7.8796], [3.9398, 7.8796, 0.0], [3.9398, 9.8495, 1.9699], [5.9097, 7.8796, 1.9699], [5.9097, 9.8495, 0.0], [3.9398, 7.8796, 3.9398], [3.9398, 9.8495, 5.9097], [5.9097, 7.8796, 5.9097], [5.9097, 9.8495, 3.9398], [3.9398, 7.8796, 7.8796], [3.9398, 9.8495, 9.8495], [5.9097, 7.8796, 9.8495], [5.9097, 9.8495, 7.8796], [7.8796, 0.0, 0.0], [7.8796, 1.9699, 1.9699], [9.8495, 0.0, 1.9699], [9.8495, 1.9699, 0.0], [7.8796, 0.0, 3.9398], [7.8796, 1.9699, 5.9097], [9.8495, 0.0, 5.9097], [9.8495, 1.9699, 3.9398], [7.8796, 0.0, 7.8796], [7.8796, 1.9699, 9.8495], [9.8495, 0.0, 9.8495], [9.8495, 1.9699, 7.8796], [7.8796, 3.9398, 0.0], [7.8796, 5.9097, 1.9699], [9.8495, 3.9398, 1.9699], [9.8495, 5.9097, 0.0], [7.8796, 3.9398, 3.9398], [7.8796, 5.9097, 5.9097], [9.8495, 3.9398, 5.9097], [9.8495, 5.9097, 3.9398], [7.8796, 3.9398, 7.8796], [7.8796, 5.9097, 9.8495], [9.8495, 3.9398, 9.8495], [9.8495, 5.9097, 7.8796], [7.8796, 7.8796, 0.0], [7.8796, 9.8495, 1.9699], [9.8495, 7.8796, 1.9699], [9.8495, 9.8495, 0.0], [7.8796, 7.8796, 3.9398], [7.8796, 9.8495, 5.9097], [9.8495, 7.8796, 5.9097], [9.8495, 9.8495, 3.9398], [7.8796, 7.8796, 7.8796], [7.8796, 9.8495, 9.8495], [9.8495, 7.8796, 9.8495], [9.8495, 9.8495, 7.8796]]}, "relaxed_by_dft_angstrom": {"symbols": ["Pt", "Pt", "Pt", "Pt", "Pt", "Pt", "Pt", "Pt", "Pt", "Pt", "Pt", "Pt", "Pt", "Pt", "Pt", "Pt", "Pt", "Pt", "Pt", "Pt", "Pt", "Pt", "Pt", "Pt", "Pt", "Pt", "Pt", "Pt", "Pt", "Pt", "Pt", "Pt", "Pt", "Pt", "Pt", "Pt", "Pt", "Pt", "Pt", "Pt", "Pt", "Pt", "Pt", "Pt", "Pt", "Pt", "Pt", "Pt", "Pt", "Pt", "Pt", "Pt", "Pt", "Pt", "Pt", "Pt", "Pt", "Pt", "Pt", "Pt", "Pt", "Pt", "Pt", "Pt", "Pt", "Pt", "Pt", "Pt", "Pt", "Pt", "Pt", "Pt", "Pt", "Pt", "Pt", "Pt", "Pt", "Pt", "Pt", "Pt", "Pt", "Pt", "Pt", "Pt", "Pt", "Pt", "Pt", "Pt", "Pt", "Pt", "Pt", "Pt", "Pt", "Pt", "Pt", "Pt", "Pt", "Pt", "Pt", "Pt", "Pt", "Pt", "Pt", "Pt", "Pt", "Pt", "Pt", "Pt"], "cell": [[11.8194, 0.0, 0.0], [0.0, 11.8194, 0.0], [0.0, 0.0, 11.8194]], "positions": [[-0.0, -0.0, -0.0], [-0.0, 1.9699, 1.9699], [1.9699, -0.0, 1.9699], [1.9699, 1.9699, -0.0], [-0.0, -0.0, 3.9398], [-0.0, 1.9699, 5.9097], [1.9699, -0.0, 5.9097], [1.9699, 1.9699, 3.9398], [-0.0, -0.0, 7.8796], [-0.0, 1.9699, 9.8495], [1.9699, -0.0, 9.8495], [1.9699, 1.9699, 7.8796], [-0.0, 3.9398, -0.0], [-0.0, 5.9097, 1.9699], [1.9699, 3.9398, 1.9699], [1.9699, 5.9097, -0.0], [-0.0, 3.9398, 3.9398], [-0.0, 5.9097, 5.9097], [1.9699, 3.9398, 5.9097], [1.9699, 5.9097, 3.9398], [-0.0, 3.9398, 7.8796], [-0.0, 5.9097, 9.8495], [1.9699, 3.9398, 9.8495], [1.9699, 5.9097, 7.8796], [-0.0, 7.8796, -0.0], [-0.0, 9.8495, 1.9699], [1.9699, 7.8796, 1.9699], [1.9699, 9.8495, -0.0], [-0.0, 7.8796, 3.9398], [-0.0, 9.8495, 5.9097], [1.9699, 7.8796, 5.9097], [1.9699, 9.8495, 3.9398], [-0.0, 7.8796, 7.8796], [-0.0, 9.8495, 9.8495], [1.9699, 7.8796, 9.8495], [1.9699, 9.8495, 7.8796], [3.9398, -0.0, -0.0], [3.9398, 1.9699, 1.9699], [5.9097, -0.0, 1.9699], [5.9097, 1.9699, -0.0], [3.9398, -0.0, 3.9398], [3.9398, 1.9699, 5.9097], [5.9097, -0.0, 5.9097], [5.9097, 1.9699, 3.9398], [3.9398, -0.0, 7.8796], [3.9398, 1.9699, 9.8495], [5.9097, -0.0, 9.8495], [5.9097, 1.9699, 7.8796], [3.9398, 3.9398, -0.0], [3.9398, 5.9097, 1.9699], [5.9097, 3.9398, 1.9699], [5.9097, 5.9097, -0.0], [3.9398, 3.9398, 3.9398], [3.9398, 5.9097, 5.9097], [5.9097, 3.9398, 5.9097], [5.9097, 5.9097, 3.9398], [3.9398, 3.9398, 7.8796], [3.9398, 5.9097, 9.8495], [5.9097, 3.9398, 9.8495], [5.9097, 5.9097, 7.8796], [3.9398, 7.8796, -0.0], [3.9398, 9.8495, 1.9699], [5.9097, 7.8796, 1.9699], [5.9097, 9.8495, -0.0], [3.9398, 7.8796, 3.9398], [3.9398, 9.8495, 5.9097], [5.9097, 7.8796, 5.9097], [5.9097, 9.8495, 3.9398], [3.9398, 7.8796, 7.8796], [3.9398, 9.8495, 9.8495], [5.9097, 7.8796, 9.8495], [5.9097, 9.8495, 7.8796], [7.8796, -0.0, -0.0], [7.8796, 1.9699, 1.9699], [9.8495, -0.0, 1.9699], [9.8495, 1.9699, -0.0], [7.8796, -0.0, 3.9398], [7.8796, 1.9699, 5.9097], [9.8495, -0.0, 5.9097], [9.8495, 1.9699, 3.9398], [7.8796, -0.0, 7.8796], [7.8796, 1.9699, 9.8495], [9.8495, -0.0, 9.8495], [9.8495, 1.9699, 7.8796], [7.8796, 3.9398, -0.0], [7.8796, 5.9097, 1.9699], [9.8495, 3.9398, 1.9699], [9.8495, 5.9097, -0.0], [7.8796, 3.9398, 3.9398], [7.8796, 5.9097, 5.9097], [9.8495, 3.9398, 5.9097], [9.8495, 5.9097, 3.9398], [7.8796, 3.9398, 7.8796], [7.8796, 5.9097, 9.8495], [9.8495, 3.9398, 9.8495], [9.8495, 5.9097, 7.8796], [7.8796, 7.8796, -0.0], [7.8796, 9.8495, 1.9699], [9.8495, 7.8796, 1.9699], [9.8495, 9.8495, -0.0], [7.8796, 7.8796, 3.9398], [7.8796, 9.8495, 5.9097], [9.8495, 7.8796, 5.9097], [9.8495, 9.8495, 3.9398], [7.8796, 7.8796, 7.8796], [7.8796, 9.8495, 9.8495], [9.8495, 7.8796, 9.8495], [9.8495, 9.8495, 7.8796]]}}, {"cell": "grain with one Re", "site": "in place of one Pt, 12 neighbours at 2.74 Å and the next at 3.97", "energy_from_the_grain_eV": 0.0, "k_mesh": [6, 6, 6], "energy_eV": -1352317.534439731, "stress_GPa": [[-0.0717, -0.0, -0.0], [-0.0, -0.0717, -0.0], [-0.0, -0.0, -0.0717]], "total_site_moment_bohr_magnetons": 0.0, "start_made_by": "relaxation in the learned potential PET-OMat", "start_angstrom": {"symbols": ["Re", "Pt", "Pt", "Pt", "Pt", "Pt", "Pt", "Pt", "Pt", "Pt", "Pt", "Pt", "Pt", "Pt", "Pt", "Pt", "Pt", "Pt", "Pt", "Pt", "Pt", "Pt", "Pt", "Pt", "Pt", "Pt", "Pt", "Pt", "Pt", "Pt", "Pt", "Pt", "Pt", "Pt", "Pt", "Pt", "Pt", "Pt", "Pt", "Pt", "Pt", "Pt", "Pt", "Pt", "Pt", "Pt", "Pt", "Pt", "Pt", "Pt", "Pt", "Pt", "Pt", "Pt", "Pt", "Pt", "Pt", "Pt", "Pt", "Pt", "Pt", "Pt", "Pt", "Pt", "Pt", "Pt", "Pt", "Pt", "Pt", "Pt", "Pt", "Pt", "Pt", "Pt", "Pt", "Pt", "Pt", "Pt", "Pt", "Pt", "Pt", "Pt", "Pt", "Pt", "Pt", "Pt", "Pt", "Pt", "Pt", "Pt", "Pt", "Pt", "Pt", "Pt", "Pt", "Pt", "Pt", "Pt", "Pt", "Pt", "Pt", "Pt", "Pt", "Pt", "Pt", "Pt", "Pt", "Pt"], "cell": [[11.8194, 0.0, 0.0], [0.0, 11.8194, 0.0], [0.0, 0.0, 11.8194]], "positions": [[0.001142, 0.002503, 0.005775], [0.001142, 1.937619, 1.940891], [1.936258, 0.002503, 1.940891], [1.936258, 1.937619, 0.005775], [0.001142, 0.002503, 3.957061], [0.001142, 1.976535, 5.915475], [1.975174, 0.002503, 5.915475], [1.965338, 1.9667, 3.938477], [0.001142, 0.002503, 7.873889], [0.001142, 1.937619, 9.890059], [1.936258, 0.002503, 9.890059], [1.965338, 1.9667, 7.892474], [0.001142, 3.953789, 0.005775], [0.001142, 5.912203, 1.979807], [1.965338, 3.935205, 1.969972], [1.975174, 5.912203, 0.005775], [0.001142, 3.932972, 3.936244], [0.001142, 5.912203, 5.915475], [1.967025, 3.941707, 5.915475], [1.967025, 5.912203, 3.944979], [0.001142, 3.932972, 7.894706], [0.001142, 5.912203, 9.851143], [1.965338, 3.935205, 9.860979], [1.967025, 5.912203, 7.885972], [0.001142, 7.870617, 0.005775], [0.001142, 9.886787, 1.940891], [1.965338, 7.889202, 1.969972], [1.936258, 9.886787, 0.005775], [0.001142, 7.891434, 3.936244], [0.001142, 9.847871, 5.915475], [1.967025, 7.8827, 5.915475], [1.965338, 9.857707, 3.938477], [0.001142, 7.891434, 7.894706], [0.001142, 9.886787, 9.890059], [1.965338, 7.889202, 9.860979], [1.965338, 9.857707, 7.892474], [3.952428, 0.002503, 0.005775], [3.933843, 1.9667, 1.969972], [5.910842, 0.002503, 1.979807], [5.910842, 1.976535, 0.005775], [3.931611, 0.002503, 3.936244], [3.940345, 1.968386, 5.915475], [5.910842, 0.002503, 5.915475], [5.910842, 1.968386, 3.944979], [3.931611, 0.002503, 7.894706], [3.933843, 1.9667, 9.860979], [5.910842, 0.002503, 9.851143], [5.910842, 1.968386, 7.885972], [3.931611, 3.932972, 0.005775], [3.940345, 5.912203, 1.971658], [5.910842, 3.941707, 1.971658], [5.910842, 5.912203, 0.005775], [3.937619, 3.938981, 3.942253], [3.938884, 5.912203, 5.915475], [5.910842, 3.940245, 5.915475], [5.910842, 5.912203, 3.943517], [3.937619, 3.938981, 7.888698], [3.940345, 5.912203, 9.859292], [5.910842, 3.941707, 9.859292], [5.910842, 5.912203, 7.887433], [3.931611, 7.891434, 0.005775], [3.933843, 9.857707, 1.969972], [5.910842, 7.8827, 1.971658], [5.910842, 9.847871, 0.005775], [3.937619, 7.885426, 3.942253], [3.940345, 9.85602, 5.915475], [5.910842, 7.884161, 5.915475], [5.910842, 9.85602, 3.944979], [3.937619, 7.885426, 7.888698], [3.933843, 9.857707, 9.860979], [5.910842, 7.8827, 9.859292], [5.910842, 9.85602, 7.885972], [7.869255, 0.002503, 0.005775], [7.88784, 1.9667, 1.969972], [9.885425, 0.002503, 1.940891], [9.885425, 1.937619, 0.005775], [7.890073, 0.002503, 3.936244], [7.881338, 1.968386, 5.915475], [9.84651, 0.002503, 5.915475], [9.856345, 1.9667, 3.938477], [7.890073, 0.002503, 7.894706], [7.88784, 1.9667, 9.860979], [9.885425, 0.002503, 9.890059], [9.856345, 1.9667, 7.892474], [7.890073, 3.932972, 0.005775], [7.881338, 5.912203, 1.971658], [9.856345, 3.935205, 1.969972], [9.84651, 5.912203, 0.005775], [7.884064, 3.938981, 3.942253], [7.882799, 5.912203, 5.915475], [9.854659, 3.941707, 5.915475], [9.854659, 5.912203, 3.944979], [7.884064, 3.938981, 7.888698], [7.881338, 5.912203, 9.859292], [9.856345, 3.935205, 9.860979], [9.854659, 5.912203, 7.885972], [7.890073, 7.891434, 0.005775], [7.88784, 9.857707, 1.969972], [9.856345, 7.889202, 1.969972], [9.885425, 9.886787, 0.005775], [7.884064, 7.885426, 3.942253], [7.881338, 9.85602, 5.915475], [9.854659, 7.8827, 5.915475], [9.856345, 9.857707, 3.938477], [7.884064, 7.885426, 7.888698], [7.88784, 9.857707, 9.860979], [9.856345, 7.889202, 9.860979], [9.856345, 9.857707, 7.892474]]}, "relaxed_by_dft_angstrom": {"symbols": ["Re", "Pt", "Pt", "Pt", "Pt", "Pt", "Pt", "Pt", "Pt", "Pt", "Pt", "Pt", "Pt", "Pt", "Pt", "Pt", "Pt", "Pt", "Pt", "Pt", "Pt", "Pt", "Pt", "Pt", "Pt", "Pt", "Pt", "Pt", "Pt", "Pt", "Pt", "Pt", "Pt", "Pt", "Pt", "Pt", "Pt", "Pt", "Pt", "Pt", "Pt", "Pt", "Pt", "Pt", "Pt", "Pt", "Pt", "Pt", "Pt", "Pt", "Pt", "Pt", "Pt", "Pt", "Pt", "Pt", "Pt", "Pt", "Pt", "Pt", "Pt", "Pt", "Pt", "Pt", "Pt", "Pt", "Pt", "Pt", "Pt", "Pt", "Pt", "Pt", "Pt", "Pt", "Pt", "Pt", "Pt", "Pt", "Pt", "Pt", "Pt", "Pt", "Pt", "Pt", "Pt", "Pt", "Pt", "Pt", "Pt", "Pt", "Pt", "Pt", "Pt", "Pt", "Pt", "Pt", "Pt", "Pt", "Pt", "Pt", "Pt", "Pt", "Pt", "Pt", "Pt", "Pt", "Pt", "Pt"], "cell": [[11.8194, 0.0, 0.0], [0.0, 11.8194, 0.0], [0.0, 0.0, 11.8194]], "positions": [[0.001142, 0.002503, 0.005775], [0.001142, 1.937671, 1.940943], [1.93631, 0.002503, 1.940943], [1.93631, 1.937671, 0.005775], [0.001142, 0.002503, 3.970969], [0.001142, 1.979926, 5.915475], [1.978564, 0.002503, 5.915475], [1.965106, 1.966467, 3.937401], [0.001142, 0.002503, 7.859981], [0.001142, 1.937671, 9.890007], [1.93631, 0.002503, 9.890007], [1.965106, 1.966467, 7.893549], [0.001142, 3.967697, 0.005775], [0.001142, 5.912203, 1.983198], [1.965106, 3.934129, 1.969739], [1.978564, 5.912203, 0.005775], [0.001142, 3.933318, 3.93659], [0.001142, 5.912203, 5.915475], [1.968032, 3.941079, 5.915475], [1.968032, 5.912203, 3.944351], [0.001142, 3.933318, 7.89436], [0.001142, 5.912203, 9.847753], [1.965106, 3.934129, 9.861211], [1.968032, 5.912203, 7.8866], [0.001142, 7.856709, 0.005775], [0.001142, 9.886735, 1.940943], [1.965106, 7.890277, 1.969739], [1.93631, 9.886735, 0.005775], [0.001142, 7.891088, 3.93659], [0.001142, 9.844481, 5.915475], [1.968032, 7.883328, 5.915475], [1.965106, 9.857939, 3.937401], [0.001142, 7.891088, 7.89436], [0.001142, 9.886735, 9.890007], [1.965106, 7.890277, 9.861211], [1.965106, 9.857939, 7.893549], [3.966336, 0.002503, 0.005775], [3.932768, 1.966467, 1.969739], [5.910842, 0.002503, 1.983198], [5.910842, 1.979926, 0.005775], [3.931957, 0.002503, 3.93659], [3.939717, 1.969394, 5.915475], [5.910842, 0.002503, 5.915475], [5.910842, 1.969394, 3.944351], [3.931957, 0.002503, 7.89436], [3.932768, 1.966467, 9.861211], [5.910842, 0.002503, 9.847753], [5.910842, 1.969394, 7.8866], [3.931957, 3.933318, 0.005775], [3.939717, 5.912203, 1.972666], [5.910842, 3.941079, 1.972666], [5.910842, 5.912203, 0.005775], [3.937445, 3.938806, 3.942078], [3.938334, 5.912203, 5.915475], [5.910842, 3.939695, 5.915475], [5.910842, 5.912203, 3.942967], [3.937445, 3.938806, 7.888872], [3.939717, 5.912203, 9.858284], [5.910842, 3.941079, 9.858284], [5.910842, 5.912203, 7.887983], [3.931957, 7.891088, 0.005775], [3.932768, 9.857939, 1.969739], [5.910842, 7.883328, 1.972666], [5.910842, 9.844481, 0.005775], [3.937445, 7.8856, 3.942078], [3.939717, 9.855012, 5.915475], [5.910842, 7.884711, 5.915475], [5.910842, 9.855012, 3.944351], [3.937445, 7.8856, 7.888872], [3.932768, 9.857939, 9.861211], [5.910842, 7.883328, 9.858284], [5.910842, 9.855012, 7.8866], [7.855348, 0.002503, 0.005775], [7.888915, 1.966467, 1.969739], [9.885374, 0.002503, 1.940943], [9.885374, 1.937671, 0.005775], [7.889727, 0.002503, 3.93659], [7.881966, 1.969394, 5.915475], [9.843119, 0.002503, 5.915475], [9.856578, 1.966467, 3.937401], [7.889727, 0.002503, 7.89436], [7.888915, 1.966467, 9.861211], [9.885374, 0.002503, 9.890007], [9.856578, 1.966467, 7.893549], [7.889727, 3.933318, 0.005775], [7.881966, 5.912203, 1.972666], [9.856578, 3.934129, 1.969739], [9.843119, 5.912203, 0.005775], [7.884239, 3.938806, 3.942078], [7.88335, 5.912203, 5.915475], [9.853651, 3.941079, 5.915475], [9.853651, 5.912203, 3.944351], [7.884239, 3.938806, 7.888872], [7.881966, 5.912203, 9.858284], [9.856578, 3.934129, 9.861211], [9.853651, 5.912203, 7.8866], [7.889727, 7.891088, 0.005775], [7.888915, 9.857939, 1.969739], [9.856578, 7.890277, 1.969739], [9.885374, 9.886735, 0.005775], [7.884239, 7.8856, 3.942078], [7.881966, 9.855012, 5.915475], [9.853651, 7.883328, 5.915475], [9.856578, 9.857939, 3.937401], [7.884239, 7.8856, 7.888872], [7.888915, 9.857939, 9.861211], [9.856578, 7.890277, 9.861211], [9.856578, 9.857939, 7.893549]]}}, {"cell": "clean Σ5(210) tilt boundary", "k_mesh": [4, 4, 2], "energy_eV": -1103228.8338448205, "stress_GPa": [[5.284, 0.005, -0.0001], [0.005, 3.7323, -0.0756], [-0.0001, -0.0756, -1.5503]], "total_site_moment_bohr_magnetons": 0.0, "start_made_by": "relaxation in the learned potential PET-OMat", "start_angstrom": {"symbols": ["Pt", "Pt", "Pt", "Pt", "Pt", "Pt", "Pt", "Pt", "Pt", "Pt", "Pt", "Pt", "Pt", "Pt", "Pt", "Pt", "Pt", "Pt", "Pt", "Pt", "Pt", "Pt", "Pt", "Pt", "Pt", "Pt", "Pt", "Pt", "Pt", "Pt", "Pt", "Pt", "Pt", "Pt", "Pt", "Pt", "Pt", "Pt", "Pt", "Pt", "Pt", "Pt", "Pt", "Pt", "Pt", "Pt", "Pt", "Pt", "Pt", "Pt", "Pt", "Pt", "Pt", "Pt", "Pt", "Pt", "Pt", "Pt", "Pt", "Pt", "Pt", "Pt", "Pt", "Pt", "Pt", "Pt", "Pt", "Pt", "Pt", "Pt", "Pt", "Pt", "Pt", "Pt", "Pt", "Pt", "Pt", "Pt", "Pt", "Pt", "Pt", "Pt", "Pt", "Pt", "Pt", "Pt", "Pt", "Pt"], "cell": [[7.8796, 0.0, 0.0], [0.0, 8.809661, 0.0], [1.9699, 1.321449, 20.163874]], "positions": [[4.420425, 8.940608, 15.567156], [6.389138, 1.971275, 16.802819], [4.419363, 3.713237, 17.410833], [4.419332, 9.838997, 18.395701], [6.389177, 2.865525, 19.31274], [0.479443, 7.724606, 0.01131], [2.449308, 0.690646, 0.873755], [4.419154, 2.526835, 1.790793], [4.419123, 8.652595, 2.775661], [2.449347, 1.584896, 3.383676], [2.44816, 7.830054, 4.619339], [2.450258, 1.742711, 14.331318], [4.420389, 3.486267, 13.748027], [2.449947, 5.22453, 12.743186], [2.449637, 2.652631, 11.829232], [4.419395, 4.417099, 10.988842], [8.359043, 1.778086, 10.093247], [2.449191, 3.543902, 9.197652], [4.418948, 5.308371, 8.357262], [4.418639, 2.736472, 7.443308], [2.448196, 4.474734, 6.438467], [2.448428, 1.81346, 5.855177], [6.390325, 4.535777, 15.567156], [8.359038, 6.376106, 16.802819], [6.389263, 8.118067, 17.410833], [6.389232, 5.434167, 18.395701], [8.359077, 7.270356, 19.31274], [2.449343, 3.319776, 0.01131], [4.419208, 5.095476, 0.873755], [6.389054, 6.931665, 1.790793], [6.389023, 4.247765, 2.775661], [4.419247, 5.989726, 3.383676], [4.41806, 3.425224, 4.619339], [4.420158, 6.147541, 14.331318], [6.390289, 7.891098, 13.748027], [4.419847, 9.62936, 12.743186], [4.419537, 7.057461, 11.829232], [6.389295, 8.82193, 10.988842], [2.449343, 6.182916, 10.093247], [4.419091, 7.948732, 9.197652], [6.388848, 0.90354, 8.357262], [6.388539, 7.141302, 7.443308], [4.418096, 8.879565, 6.438467], [4.418328, 6.21829, 5.855177], [8.360225, 8.940608, 15.567156], [2.449338, 1.971275, 16.802819], [8.359163, 3.713237, 17.410833], [8.359132, 9.838997, 18.395701], [2.449377, 2.865525, 19.31274], [4.419243, 7.724606, 0.01131], [6.389108, 0.690646, 0.873755], [0.479354, 2.526835, 1.790793], [0.479323, 8.652595, 2.775661], [6.389147, 1.584896, 3.383676], [6.38796, 7.830054, 4.619339], [6.390058, 1.742711, 14.331318], [8.360189, 3.486267, 13.748027], [6.389747, 5.22453, 12.743186], [6.389437, 2.652631, 11.829232], [8.359195, 4.417099, 10.988842], [4.419243, 1.778086, 10.093247], [6.388991, 3.543902, 9.197652], [8.358748, 5.308371, 8.357262], [8.358439, 2.736472, 7.443308], [6.387996, 4.474734, 6.438467], [6.388228, 1.81346, 5.855177], [2.450525, 4.535777, 15.567156], [4.419238, 6.376106, 16.802819], [2.449463, 8.118067, 17.410833], [2.449432, 5.434167, 18.395701], [4.419277, 7.270356, 19.31274], [6.389143, 3.319776, 0.01131], [0.479408, 5.095476, 0.873755], [2.449254, 6.931665, 1.790793], [2.449223, 4.247765, 2.775661], [0.479447, 5.989726, 3.383676], [0.47826, 3.425224, 4.619339], [8.359958, 6.147541, 14.331318], [2.450489, 7.891098, 13.748027], [8.359647, 9.62936, 12.743186], [8.359337, 7.057461, 11.829232], [2.449495, 8.82193, 10.988842], [6.389143, 6.182916, 10.093247], [8.358891, 7.948732, 9.197652], [2.449048, 0.90354, 8.357262], [2.448739, 7.141302, 7.443308], [8.357896, 8.879565, 6.438467], [8.358128, 6.21829, 5.855177]]}, "relaxed_by_dft_angstrom": {"symbols": ["Pt", "Pt", "Pt", "Pt", "Pt", "Pt", "Pt", "Pt", "Pt", "Pt", "Pt", "Pt", "Pt", "Pt", "Pt", "Pt", "Pt", "Pt", "Pt", "Pt", "Pt", "Pt", "Pt", "Pt", "Pt", "Pt", "Pt", "Pt", "Pt", "Pt", "Pt", "Pt", "Pt", "Pt", "Pt", "Pt", "Pt", "Pt", "Pt", "Pt", "Pt", "Pt", "Pt", "Pt", "Pt", "Pt", "Pt", "Pt", "Pt", "Pt", "Pt", "Pt", "Pt", "Pt", "Pt", "Pt", "Pt", "Pt", "Pt", "Pt", "Pt", "Pt", "Pt", "Pt", "Pt", "Pt", "Pt", "Pt", "Pt", "Pt", "Pt", "Pt", "Pt", "Pt", "Pt", "Pt", "Pt", "Pt", "Pt", "Pt", "Pt", "Pt", "Pt", "Pt", "Pt", "Pt", "Pt", "Pt"], "cell": [[7.8796, 0.0, 0.0], [0.0, 8.809661, 0.0], [1.9699, 1.321449, 20.163874]], "positions": [[4.418885, 8.900562, 15.565268], [6.38922, 1.964491, 16.80086], [4.419169, 3.714616, 17.413106], [4.419176, 9.846449, 18.402788], [6.389084, 2.867283, 19.309547], [0.479443, 7.724607, 0.01131], [2.449401, 0.688888, 0.876948], [4.41931, 2.519383, 1.783707], [4.419316, 8.651215, 2.773388], [2.449265, 1.59168, 3.385634], [2.449701, 7.8701, 4.621226], [2.449333, 1.714236, 14.336395], [4.419274, 3.464528, 13.737968], [2.449259, 5.21137, 12.732208], [2.449268, 2.638514, 11.83629], [4.41917, 4.408812, 10.97956], [8.359043, 1.778085, 10.093247], [2.449416, 3.552189, 9.206934], [4.419317, 5.322488, 8.350204], [4.419327, 2.749631, 7.454286], [2.449311, 4.496473, 6.448527], [2.449353, 1.841935, 5.8501], [6.388785, 4.495732, 15.565268], [8.35912, 6.369321, 16.80086], [6.389069, 8.119447, 17.413106], [6.389076, 5.441619, 18.402788], [8.358984, 7.272113, 19.309547], [2.449343, 3.319776, 0.01131], [4.419301, 5.093718, 0.876948], [6.38921, 6.924213, 1.783707], [6.389216, 4.246385, 2.773388], [4.419165, 5.99651, 3.385634], [4.419601, 3.465269, 4.621226], [4.419233, 6.119067, 14.336395], [6.389174, 7.869359, 13.737968], [4.419159, 9.616201, 12.732208], [4.419168, 7.043344, 11.83629], [6.38907, 8.813643, 10.97956], [2.449343, 6.182916, 10.093247], [4.419316, 7.95702, 9.206934], [6.389217, 0.917657, 8.350204], [6.389227, 7.154462, 7.454286], [4.419211, 8.901304, 6.448527], [4.419253, 6.246765, 5.8501], [8.358685, 8.900562, 15.565268], [2.44942, 1.964491, 16.80086], [8.358969, 3.714616, 17.413106], [8.358976, 9.846449, 18.402788], [2.449284, 2.867283, 19.309547], [4.419243, 7.724607, 0.01131], [6.389201, 0.688888, 0.876948], [0.47951, 2.519383, 1.783707], [0.479516, 8.651215, 2.773388], [6.389065, 1.59168, 3.385634], [6.389501, 7.8701, 4.621226], [6.389133, 1.714236, 14.336395], [8.359074, 3.464528, 13.737968], [6.389059, 5.21137, 12.732208], [6.389068, 2.638514, 11.83629], [8.35897, 4.408812, 10.97956], [4.419243, 1.778085, 10.093247], [6.389216, 3.552189, 9.206934], [8.359117, 5.322488, 8.350204], [8.359127, 2.749631, 7.454286], [6.389111, 4.496473, 6.448527], [6.389153, 1.841935, 5.8501], [2.448985, 4.495732, 15.565268], [4.41932, 6.369321, 16.80086], [2.449269, 8.119447, 17.413106], [2.449276, 5.441619, 18.402788], [4.419184, 7.272113, 19.309547], [6.389143, 3.319776, 0.01131], [0.479501, 5.093718, 0.876948], [2.44941, 6.924213, 1.783707], [2.449416, 4.246385, 2.773388], [0.479365, 5.99651, 3.385634], [0.479801, 3.465269, 4.621226], [8.359033, 6.119067, 14.336395], [2.449374, 7.869359, 13.737968], [8.358959, 9.616201, 12.732208], [8.358968, 7.043344, 11.83629], [2.44927, 8.813643, 10.97956], [6.389143, 6.182916, 10.093247], [8.359116, 7.95702, 9.206934], [2.449417, 0.917657, 8.350204], [2.449427, 7.154462, 7.454286], [8.359011, 8.901304, 6.448527], [8.359053, 6.246765, 5.8501]]}}, {"cell": "Σ5(210) tilt boundary with one Re", "site": "in place of one Pt, 0.1 Å from site 1, 9 neighbours at 2.40–2.71 Å and the next at 3.32", "energy_from_the_grain_eV": -0.36, "k_mesh": [4, 4, 2], "energy_eV": -1101573.9210351296, "stress_GPa": [[5.3044, 0.0026, -0.0078], [0.0026, 3.9024, -0.1801], [-0.0078, -0.1801, -1.2755]], "total_site_moment_bohr_magnetons": 0.0, "start_made_by": "relaxation in the learned potential PET-OMat", "start_angstrom": {"symbols": ["Pt", "Pt", "Pt", "Pt", "Pt", "Pt", "Pt", "Pt", "Pt", "Pt", "Pt", "Pt", "Pt", "Pt", "Pt", "Pt", "Pt", "Pt", "Pt", "Pt", "Pt", "Re", "Pt", "Pt", "Pt", "Pt", "Pt", "Pt", "Pt", "Pt", "Pt", "Pt", "Pt", "Pt", "Pt", "Pt", "Pt", "Pt", "Pt", "Pt", "Pt", "Pt", "Pt", "Pt", "Pt", "Pt", "Pt", "Pt", "Pt", "Pt", "Pt", "Pt", "Pt", "Pt", "Pt", "Pt", "Pt", "Pt", "Pt", "Pt", "Pt", "Pt", "Pt", "Pt", "Pt", "Pt", "Pt", "Pt", "Pt", "Pt", "Pt", "Pt", "Pt", "Pt", "Pt", "Pt", "Pt", "Pt", "Pt", "Pt", "Pt", "Pt", "Pt", "Pt", "Pt", "Pt", "Pt", "Pt"], "cell": [[7.8796, 0.0, 0.0], [0.0, 8.809661, 0.0], [1.9699, 1.321449, 20.163874]], "positions": [[4.420714, 8.904215, 15.570078], [6.401313, 1.962066, 16.807706], [4.421458, 3.702673, 17.417524], [4.42181, 9.839169, 18.398947], [6.381198, 2.85697, 19.325485], [0.488381, 7.719279, 0.024293], [2.451598, 0.680606, 0.917297], [4.394026, 2.502957, 1.802112], [4.427345, 8.647698, 2.781101], [2.450243, 1.532262, 3.521643], [2.44894, 7.800578, 4.610814], [2.449309, 1.726492, 14.349669], [4.417573, 3.481374, 13.753328], [2.446716, 5.234801, 12.751947], [2.447296, 2.650811, 11.852795], [4.406958, 4.433078, 11.010237], [8.362494, 1.80272, 10.086613], [2.448256, 3.578, 9.237307], [4.420313, 5.310848, 8.367658], [4.394826, 2.734442, 7.428091], [2.448669, 4.47071, 6.429292], [2.449421, 1.970158, 5.906211], [6.387757, 4.503109, 15.571758], [8.361747, 6.368755, 16.807305], [6.388462, 8.113805, 17.420654], [6.389423, 5.432758, 18.406375], [8.361135, 7.264726, 19.320173], [2.451804, 3.308322, 0.015583], [4.406361, 5.080714, 0.877243], [6.390805, 6.906769, 1.796259], [6.39041, 4.247186, 2.742921], [4.427608, 5.974205, 3.393846], [4.379319, 3.408376, 4.650831], [4.418806, 6.144842, 14.336749], [6.388655, 7.890694, 13.728229], [4.414994, 9.634692, 12.728602], [4.416292, 7.070578, 11.832577], [6.388057, 8.836046, 10.962836], [2.44757, 6.208444, 10.102778], [4.416182, 7.977089, 9.185273], [6.388129, 0.931963, 8.334976], [6.38841, 7.170132, 7.460497], [4.304951, 8.950259, 6.38372], [4.439246, 6.2536, 5.862862], [8.354609, 8.910053, 15.576734], [2.442102, 1.962998, 16.814951], [8.359654, 3.713133, 17.430783], [8.3599, 9.839225, 18.419008], [2.461439, 2.858008, 19.328668], [4.414087, 7.719232, 0.024696], [6.390686, 0.678171, 0.881169], [0.50715, 2.5032, 1.801964], [0.473588, 8.647129, 2.780353], [6.390709, 1.624453, 3.365176], [6.389106, 7.919802, 4.664073], [6.384061, 1.726228, 14.338606], [8.356179, 3.479052, 13.753224], [6.387345, 5.233083, 12.736737], [6.387769, 2.659108, 11.837771], [8.367715, 4.432848, 11.009935], [4.41302, 1.802446, 10.087239], [6.387987, 3.56028, 9.219652], [8.356095, 5.310492, 8.36765], [8.383023, 2.733874, 7.42765], [6.389595, 4.475587, 6.474315], [6.387607, 1.791042, 5.82966], [2.446631, 4.504863, 15.576702], [4.421415, 6.357666, 16.804273], [2.453012, 8.114955, 17.42027], [2.452289, 5.432762, 18.407239], [4.421254, 7.268614, 19.30946], [6.390499, 3.31284, 0.017206], [0.496484, 5.080484, 0.877466], [2.450608, 6.907316, 1.795684], [2.450762, 4.227725, 2.784346], [0.474102, 5.97324, 3.394564], [0.521485, 3.405291, 4.65004], [8.354075, 6.141476, 14.339757], [2.445286, 7.889854, 13.749543], [8.359196, 9.636007, 12.730864], [8.358624, 7.070837, 11.834321], [2.446957, 8.839002, 10.963049], [6.388285, 6.196044, 10.091952], [8.359844, 7.977075, 9.184996], [2.44853, 0.939919, 8.298047], [2.449069, 7.121192, 7.467578], [8.471531, 8.949767, 6.384401], [8.338339, 6.254156, 5.863279]]}, "relaxed_by_dft_angstrom": {"symbols": ["Pt", "Pt", "Pt", "Pt", "Pt", "Pt", "Pt", "Pt", "Pt", "Pt", "Pt", "Pt", "Pt", "Pt", "Pt", "Pt", "Pt", "Pt", "Pt", "Pt", "Pt", "Re", "Pt", "Pt", "Pt", "Pt", "Pt", "Pt", "Pt", "Pt", "Pt", "Pt", "Pt", "Pt", "Pt", "Pt", "Pt", "Pt", "Pt", "Pt", "Pt", "Pt", "Pt", "Pt", "Pt", "Pt", "Pt", "Pt", "Pt", "Pt", "Pt", "Pt", "Pt", "Pt", "Pt", "Pt", "Pt", "Pt", "Pt", "Pt", "Pt", "Pt", "Pt", "Pt", "Pt", "Pt", "Pt", "Pt", "Pt", "Pt", "Pt", "Pt", "Pt", "Pt", "Pt", "Pt", "Pt", "Pt", "Pt", "Pt", "Pt", "Pt", "Pt", "Pt", "Pt", "Pt", "Pt", "Pt"], "cell": [[7.8796, 0.0, 0.0], [0.0, 8.809661, 0.0], [1.9699, 1.321449, 20.163874]], "positions": [[4.420493, 8.881357, 15.5638], [6.394668, 1.953162, 16.813129], [4.421275, 3.696163, 17.424666], [4.421436, 9.834601, 18.400905], [6.381853, 2.856508, 19.327733], [0.487371, 7.720961, 0.020218], [2.450669, 0.686792, 0.920403], [4.393533, 2.5076, 1.807538], [4.432674, 8.650666, 2.776424], [2.450165, 1.520508, 3.537379], [2.449593, 7.74611, 4.584412], [2.451109, 1.722513, 14.352002], [4.416087, 3.480682, 13.758823], [2.447505, 5.235093, 12.754353], [2.447342, 2.653172, 11.856985], [4.410948, 4.436159, 11.018862], [8.370481, 1.808929, 10.083614], [2.44816, 3.585942, 9.242668], [4.421908, 5.311998, 8.378417], [4.388702, 2.733432, 7.41738], [2.449003, 4.476503, 6.420334], [2.449026, 1.985985, 5.896877], [6.391133, 4.491534, 15.570028], [8.36057, 6.355715, 16.808148], [6.387496, 8.105379, 17.417259], [6.387441, 5.428738, 18.409722], [8.360289, 7.263005, 19.313405], [2.450909, 3.309532, 0.023634], [4.4096, 5.087451, 0.879152], [6.390207, 6.911888, 1.78584], [6.390412, 4.254047, 2.740853], [4.429629, 5.974921, 3.400924], [4.388909, 3.416244, 4.658957], [4.416199, 6.14663, 14.335256], [6.391275, 7.891471, 13.727692], [4.416291, 9.63659, 12.728157], [4.417295, 7.074226, 11.83047], [6.388269, 8.84353, 10.962759], [2.447152, 6.213802, 10.103205], [4.417122, 7.98587, 9.178004], [6.388284, 0.938426, 8.340551], [6.388207, 7.18257, 7.463408], [4.298117, 8.948929, 6.347825], [4.44521, 6.254314, 5.875292], [8.356922, 8.896312, 15.574702], [2.447134, 1.953752, 16.818405], [8.358918, 3.703116, 17.434675], [8.359711, 9.834852, 18.416782], [2.459099, 2.85747, 19.330016], [4.413945, 7.721056, 0.020045], [6.390298, 0.688696, 0.88405], [0.507601, 2.507798, 1.808613], [0.467594, 8.650852, 2.776697], [6.38959, 1.633511, 3.377672], [6.389297, 7.913136, 4.65383], [6.384168, 1.724892, 14.343253], [8.359539, 3.476658, 13.759684], [6.387949, 5.230073, 12.74514], [6.388208, 2.654419, 11.84138], [8.36438, 4.436183, 11.018931], [4.405314, 1.808697, 10.08461], [6.387848, 3.560952, 9.22804], [8.354123, 5.31211, 8.377883], [8.388284, 2.733896, 7.416746], [6.388264, 4.480921, 6.488147], [6.388873, 1.795717, 5.84575], [2.44626, 4.497511, 15.580683], [4.421456, 6.344372, 16.806014], [2.453224, 8.106623, 17.41914], [2.454146, 5.429559, 18.410237], [4.420944, 7.267426, 19.310816], [6.390359, 3.316411, 0.016451], [0.491836, 5.087179, 0.879022], [2.450646, 6.911603, 1.794889], [2.450558, 4.225959, 2.780561], [0.471533, 5.975076, 3.400665], [0.510962, 3.41608, 4.658819], [8.358633, 6.141408, 14.338593], [2.444384, 7.891812, 13.738674], [8.358968, 9.638757, 12.730588], [8.358014, 7.075052, 11.832954], [2.447393, 8.842765, 10.952215], [6.388593, 6.205622, 10.098734], [8.35916, 7.985911, 9.177499], [2.448587, 0.941824, 8.270531], [2.448806, 7.120645, 7.464768], [8.479543, 8.948971, 6.347808], [8.331602, 6.254216, 5.875071]]}}, {"cell": "Σ5(210) tilt boundary with one Re", "site": "in place of one Pt, 0.2 Å from site 2, 10 neighbours at 2.40–3.10 Å and the next at 3.73", "energy_from_the_grain_eV": -0.259, "k_mesh": [4, 4, 2], "energy_eV": -1101573.8201459562, "stress_GPa": [[5.2503, 0.0092, -0.0013], [0.0092, 3.903, 0.3821], [-0.0013, 0.3821, -1.2997]], "total_site_moment_bohr_magnetons": 0.0, "start_made_by": "relaxation in the learned potential PET-OMat", "start_angstrom": {"symbols": ["Pt", "Pt", "Pt", "Pt", "Pt", "Pt", "Pt", "Pt", "Pt", "Pt", "Pt", "Pt", "Pt", "Pt", "Pt", "Pt", "Pt", "Pt", "Pt", "Pt", "Pt", "Pt", "Pt", "Pt", "Pt", "Pt", "Pt", "Pt", "Pt", "Pt", "Pt", "Pt", "Pt", "Pt", "Pt", "Pt", "Pt", "Pt", "Pt", "Pt", "Pt", "Pt", "Pt", "Pt", "Pt", "Pt", "Pt", "Pt", "Pt", "Pt", "Pt", "Pt", "Pt", "Pt", "Pt", "Pt", "Pt", "Pt", "Pt", "Pt", "Pt", "Pt", "Pt", "Pt", "Pt", "Pt", "Pt", "Re", "Pt", "Pt", "Pt", "Pt", "Pt", "Pt", "Pt", "Pt", "Pt", "Pt", "Pt", "Pt", "Pt", "Pt", "Pt", "Pt", "Pt", "Pt", "Pt", "Pt"], "cell": [[7.8796, 0.0, 0.0], [0.0, 8.809661, 0.0], [1.9699, 1.321449, 20.163874]], "positions": [[4.418152, 8.92545, 15.570647], [6.408715, 1.841245, 16.823871], [4.421649, 3.631565, 17.388513], [4.422588, 9.785244, 18.424379], [6.389751, 2.797411, 19.333098], [0.483337, 7.624577, -0.010349], [2.453202, 0.584111, 0.894085], [4.410248, 2.42138, 1.822822], [4.420414, 8.546698, 2.765301], [2.453065, 1.487256, 3.410187], [2.448383, 7.854598, 4.633435], [2.441992, 1.846393, 14.346515], [4.415501, 3.59649, 13.761197], [2.472933, 5.313734, 12.754389], [2.462289, 2.731979, 11.837042], [4.415918, 4.500083, 10.986009], [8.355203, 1.860473, 10.100496], [2.448717, 3.630278, 9.209542], [4.417653, 5.392953, 8.352929], [4.418957, 2.812231, 7.460577], [2.446132, 4.55832, 6.454195], [2.446775, 1.906744, 5.857125], [6.346125, 4.580992, 15.604581], [8.36321, 6.28903, 16.78399], [6.30076, 7.955152, 17.353949], [6.358879, 5.363225, 18.383157], [8.362056, 7.170749, 19.290637], [2.452824, 3.217536, 0.050198], [4.421574, 4.991587, 0.876239], [6.392907, 6.825637, 1.763175], [6.392896, 4.143197, 2.767519], [4.431978, 5.91133, 3.391098], [4.421216, 3.460106, 4.633218], [4.417156, 6.315362, 14.450176], [6.403712, 7.982998, 13.727947], [4.415716, 9.719662, 12.751901], [4.41588, 7.135681, 11.859568], [6.379303, 8.900736, 10.986574], [2.453342, 6.268199, 10.104395], [4.417321, 8.036363, 9.195115], [6.38693, 0.983926, 8.351221], [6.387738, 7.216867, 7.456242], [4.419435, 8.961518, 6.432918], [4.414753, 6.302327, 5.847983], [8.358718, 8.895346, 15.596401], [2.437306, 1.840764, 16.823587], [8.362529, 3.618517, 17.443421], [8.362277, 9.74213, 18.417261], [2.455888, 2.798026, 19.333072], [4.422348, 7.624325, -0.010542], [6.392902, 0.601402, 0.879788], [0.495146, 2.421093, 1.82281], [0.484324, 8.547111, 2.764572], [6.392836, 1.489124, 3.39722], [6.389671, 7.835205, 4.612637], [6.38802, 1.8464, 14.346957], [8.35557, 3.56902, 13.709174], [6.358697, 5.313635, 12.754344], [6.36951, 2.731596, 11.837718], [8.35556, 4.492356, 10.984207], [4.417248, 1.857915, 10.092997], [6.384235, 3.630515, 9.210068], [8.355782, 5.392236, 8.361537], [8.355113, 2.810752, 7.464209], [6.388177, 4.559968, 6.452022], [6.386741, 1.905768, 5.848426], [2.492742, 4.583202, 15.605082], [4.423047, 6.143624, 16.859394], [2.543532, 7.955937, 17.355605], [2.486517, 5.364717, 18.383879], [4.422471, 7.171416, 19.267079], [6.392923, 3.228837, 0.023326], [0.484205, 4.991952, 0.8778], [2.452783, 6.814118, 1.772421], [2.451557, 4.159739, 2.793968], [0.474859, 5.912655, 3.394184], [0.476892, 3.461183, 4.635305], [8.354593, 6.196168, 14.316852], [2.429125, 7.981741, 13.727945], [8.35587, 9.726745, 12.744467], [8.355976, 7.131719, 11.833614], [2.452614, 8.90096, 10.98652], [6.379347, 6.26845, 10.104625], [8.355471, 8.034481, 9.212011], [2.446607, 0.984406, 8.355649], [2.446555, 7.216898, 7.460743], [8.354445, 8.961845, 6.444613], [8.358629, 6.304112, 5.852582]]}, "relaxed_by_dft_angstrom": {"symbols": ["Pt", "Pt", "Pt", "Pt", "Pt", "Pt", "Pt", "Pt", "Pt", "Pt", "Pt", "Pt", "Pt", "Pt", "Pt", "Pt", "Pt", "Pt", "Pt", "Pt", "Pt", "Pt", "Pt", "Pt", "Pt", "Pt", "Pt", "Pt", "Pt", "Pt", "Pt", "Pt", "Pt", "Pt", "Pt", "Pt", "Pt", "Pt", "Pt", "Pt", "Pt", "Pt", "Pt", "Pt", "Pt", "Pt", "Pt", "Pt", "Pt", "Pt", "Pt", "Pt", "Pt", "Pt", "Pt", "Pt", "Pt", "Pt", "Pt", "Pt", "Pt", "Pt", "Pt", "Pt", "Pt", "Pt", "Pt", "Re", "Pt", "Pt", "Pt", "Pt", "Pt", "Pt", "Pt", "Pt", "Pt", "Pt", "Pt", "Pt", "Pt", "Pt", "Pt", "Pt", "Pt", "Pt", "Pt", "Pt"], "cell": [[7.8796, 0.0, 0.0], [0.0, 8.809661, 0.0], [1.9699, 1.321449, 20.163874]], "positions": [[4.419393, 8.946259, 15.565728], [6.405701, 1.827095, 16.827162], [4.421301, 3.620578, 17.382029], [4.421495, 9.784587, 18.43192], [6.394297, 2.797447, 19.331695], [0.480281, 7.622771, -0.005159], [2.451822, 0.590899, 0.890825], [4.413376, 2.425542, 1.82715], [4.422595, 8.554643, 2.77139], [2.451486, 1.489646, 3.403178], [2.448964, 7.852954, 4.637524], [2.436887, 1.853423, 14.346715], [4.417075, 3.600256, 13.770052], [2.475435, 5.309989, 12.759149], [2.462195, 2.726185, 11.833966], [4.416881, 4.495288, 10.990938], [8.356231, 1.859342, 10.092115], [2.452593, 3.630625, 9.205443], [4.419013, 5.39505, 8.355224], [4.416953, 2.817983, 7.454894], [2.446381, 4.563755, 6.449256], [2.447644, 1.910219, 5.85226], [6.35512, 4.586045, 15.613598], [8.361297, 6.277378, 16.794656], [6.297297, 7.946091, 17.34066], [6.354029, 5.357998, 18.373678], [8.36186, 7.16396, 19.296484], [2.451941, 3.211841, 0.058533], [4.414748, 4.991605, 0.873157], [6.392171, 6.8272, 1.771729], [6.392762, 4.159369, 2.768257], [4.420851, 5.920277, 3.387398], [4.4264, 3.45553, 4.628963], [4.416654, 6.329468, 14.460293], [6.407462, 7.987859, 13.72543], [4.417499, 9.721582, 12.756587], [4.417456, 7.129691, 11.865245], [6.379116, 8.896874, 10.985559], [2.454383, 6.26521, 10.106176], [4.417976, 8.033295, 9.197428], [6.383554, 0.984878, 8.353848], [6.386507, 7.219888, 7.457509], [4.417846, 8.965093, 6.432602], [4.417187, 6.302031, 5.846126], [8.359029, 8.883666, 15.587596], [2.437746, 1.82774, 16.826896], [8.360681, 3.599817, 17.443097], [8.36152, 9.727287, 18.421155], [2.449069, 2.797459, 19.331628], [4.423671, 7.622368, -0.005289], [6.391797, 0.599602, 0.881374], [0.490318, 2.426034, 1.827797], [0.480078, 8.555978, 2.771086], [6.391606, 1.50184, 3.39561], [6.389928, 7.8452, 4.619844], [6.39744, 1.85462, 14.347118], [8.357509, 3.573986, 13.700972], [6.358931, 5.309809, 12.760249], [6.371711, 2.726447, 11.834221], [8.356646, 4.486169, 10.980799], [4.417485, 1.857514, 10.092918], [6.381434, 3.630114, 9.205123], [8.354645, 5.39339, 8.36513], [8.357428, 2.815236, 7.460389], [6.388218, 4.562518, 6.446667], [6.387129, 1.904247, 5.851153], [2.48333, 4.585192, 15.614311], [4.420943, 6.126483, 16.853048], [2.544032, 7.946333, 17.3418], [2.488963, 5.358164, 18.374698], [4.421652, 7.169061, 19.247217], [6.392047, 3.229849, 0.031044], [0.489792, 4.992681, 0.875144], [2.451787, 6.828281, 1.766174], [2.450341, 4.165066, 2.798826], [0.483647, 5.922573, 3.392206], [0.473202, 3.460988, 4.63665], [8.357738, 6.196353, 14.323922], [2.4276, 7.988244, 13.723555], [8.356618, 9.727792, 12.73503], [8.356421, 7.123742, 11.834929], [2.454743, 8.896471, 10.984834], [6.379435, 6.265053, 10.10717], [8.355901, 8.034491, 9.212819], [2.450565, 0.984052, 8.35598], [2.447997, 7.217054, 7.461258], [8.356825, 8.965816, 6.449732], [8.356927, 6.307025, 5.854104]]}}, {"cell": "Σ5(210) tilt boundary with one Re", "site": "in place of one Pt, 0.1 Å from site 6, 12 neighbours at 2.64–2.80 Å and the next at 3.91", "energy_from_the_grain_eV": 0.022, "k_mesh": [4, 4, 2], "energy_eV": -1101573.538278489, "stress_GPa": [[5.2248, 0.0032, -0.0025], [0.0032, 3.8177, -0.1274], [-0.0025, -0.1274, -1.2338]], "total_site_moment_bohr_magnetons": 0.0, "start_made_by": "relaxation in the learned potential PET-OMat", "start_angstrom": {"symbols": ["Pt", "Pt", "Pt", "Pt", "Pt", "Pt", "Pt", "Pt", "Pt", "Pt", "Pt", "Pt", "Pt", "Pt", "Pt", "Pt", "Pt", "Pt", "Pt", "Re", "Pt", "Pt", "Pt", "Pt", "Pt", "Pt", "Pt", "Pt", "Pt", "Pt", "Pt", "Pt", "Pt", "Pt", "Pt", "Pt", "Pt", "Pt", "Pt", "Pt", "Pt", "Pt", "Pt", "Pt", "Pt", "Pt", "Pt", "Pt", "Pt", "Pt", "Pt", "Pt", "Pt", "Pt", "Pt", "Pt", "Pt", "Pt", "Pt", "Pt", "Pt", "Pt", "Pt", "Pt", "Pt", "Pt", "Pt", "Pt", "Pt", "Pt", "Pt", "Pt", "Pt", "Pt", "Pt", "Pt", "Pt", "Pt", "Pt", "Pt", "Pt", "Pt", "Pt", "Pt", "Pt", "Pt", "Pt", "Pt"], "cell": [[7.8796, 0.0, 0.0], [0.0, 8.809661, 0.0], [1.9699, 1.321449, 20.163874]], "positions": [[4.418658, 8.907641, 15.578056], [6.392304, 1.977637, 16.795489], [4.422094, 3.730678, 17.420236], [4.421128, 9.860118, 18.404734], [6.392803, 2.879231, 19.306945], [0.481926, 7.737199, 0.020399], [2.454205, 0.700749, 0.874598], [4.421495, 2.539608, 1.786144], [4.421659, 8.661547, 2.769681], [2.451088, 1.612775, 3.372098], [2.461341, 7.932702, 4.6549], [2.445883, 1.709028, 14.332712], [4.416366, 3.462759, 13.756441], [2.453283, 5.210324, 12.753622], [2.447087, 2.638008, 11.826119], [4.416605, 4.396632, 11.004663], [8.357125, 1.772884, 10.066076], [2.472625, 3.523079, 9.170722], [4.417046, 5.245175, 8.341565], [4.417205, 2.680868, 7.435282], [2.524659, 4.455757, 6.493219], [2.451378, 1.834458, 5.84581], [6.390122, 4.506636, 15.57488], [8.36408, 6.379396, 16.804334], [6.395308, 8.134285, 17.418026], [6.39234, 5.457716, 18.413658], [8.363265, 7.28535, 19.315305], [2.450787, 3.335531, 0.02339], [4.423372, 5.108103, 0.889644], [6.387716, 6.936596, 1.795799], [6.388722, 4.259652, 2.803092], [4.421472, 5.997717, 3.394853], [4.418658, 3.411112, 4.688076], [4.416526, 6.12931, 14.351495], [6.382899, 7.877472, 13.723322], [4.416195, 9.628381, 12.70879], [4.41641, 7.04051, 11.847202], [6.379999, 8.806233, 10.957836], [2.460414, 6.142693, 10.105992], [4.417236, 7.921565, 9.225191], [6.349413, 0.91958, 8.334999], [6.384596, 7.122475, 7.481002], [4.417474, 8.919099, 6.501097], [4.416947, 6.272897, 5.846911], [8.356744, 8.897895, 15.555049], [2.453651, 1.981415, 16.797691], [8.361074, 3.726959, 17.421187], [8.362861, 9.859621, 18.401713], [2.452168, 2.879601, 19.313004], [4.422949, 7.734744, 0.013405], [6.390838, 0.700782, 0.875412], [0.481882, 2.54367, 1.797256], [0.48119, 8.669677, 2.778879], [6.392138, 1.612852, 3.373055], [6.376424, 7.93266, 4.655656], [6.386374, 1.708909, 14.330453], [8.356525, 3.467477, 13.738926], [6.379763, 5.210352, 12.752969], [6.386768, 2.638001, 11.825407], [8.356754, 4.395411, 10.989292], [4.417446, 1.804966, 10.039197], [6.362632, 3.523098, 9.17065], [8.357381, 5.291675, 8.363336], [8.357956, 2.724848, 7.446524], [6.310305, 4.456071, 6.493818], [6.383507, 1.834674, 5.846343], [2.445113, 4.509483, 15.576043], [4.421555, 6.386227, 16.813244], [2.448078, 8.136844, 17.417351], [2.451617, 5.457421, 18.416106], [4.421304, 7.286721, 19.320319], [6.393743, 3.334966, 0.023629], [0.481574, 5.111338, 0.89391], [2.455425, 6.936969, 1.797181], [2.452837, 4.25992, 2.802478], [0.48128, 6.041503, 3.395939], [0.478431, 3.587362, 4.693662], [8.355373, 6.131027, 14.336396], [2.450254, 7.877423, 13.725028], [8.356972, 9.619356, 12.707035], [8.357154, 7.032106, 11.826632], [2.453737, 8.806845, 10.957368], [6.373915, 6.142923, 10.10557], [8.356927, 7.944446, 9.212108], [2.485922, 0.919406, 8.335043], [2.450539, 7.122769, 7.481793], [8.357375, 8.869712, 6.490345], [8.358334, 6.228202, 5.866444]]}, "relaxed_by_dft_angstrom": {"symbols": ["Pt", "Pt", "Pt", "Pt", "Pt", "Pt", "Pt", "Pt", "Pt", "Pt", "Pt", "Pt", "Pt", "Pt", "Pt", "Pt", "Pt", "Pt", "Pt", "Re", "Pt", "Pt", "Pt", "Pt", "Pt", "Pt", "Pt", "Pt", "Pt", "Pt", "Pt", "Pt", "Pt", "Pt", "Pt", "Pt", "Pt", "Pt", "Pt", "Pt", "Pt", "Pt", "Pt", "Pt", "Pt", "Pt", "Pt", "Pt", "Pt", "Pt", "Pt", "Pt", "Pt", "Pt", "Pt", "Pt", "Pt", "Pt", "Pt", "Pt", "Pt", "Pt", "Pt", "Pt", "Pt", "Pt", "Pt", "Pt", "Pt", "Pt", "Pt", "Pt", "Pt", "Pt", "Pt", "Pt", "Pt", "Pt", "Pt", "Pt", "Pt", "Pt", "Pt", "Pt", "Pt", "Pt", "Pt", "Pt"], "cell": [[7.8796, 0.0, 0.0], [0.0, 8.809661, 0.0], [1.9699, 1.321449, 20.163874]], "positions": [[4.419129, 8.905804, 15.57551], [6.388337, 1.975327, 16.796642], [4.422786, 3.730077, 17.42442], [4.420234, 9.858492, 18.402248], [6.392682, 2.881417, 19.308749], [0.481148, 7.740932, 0.016015], [2.455158, 0.702712, 0.875052], [4.421287, 2.540282, 1.790712], [4.421424, 8.656087, 2.769901], [2.445205, 1.609551, 3.374181], [2.456597, 7.91366, 4.638912], [2.447913, 1.703579, 14.330526], [4.415604, 3.458834, 13.764761], [2.450263, 5.208387, 12.762885], [2.454839, 2.639761, 11.820997], [4.417311, 4.409848, 11.022067], [8.357529, 1.779834, 10.064319], [2.481792, 3.523952, 9.167937], [4.417615, 5.239357, 8.340269], [4.417617, 2.685825, 7.40142], [2.510449, 4.467015, 6.498342], [2.45914, 1.836208, 5.848215], [6.392497, 4.502521, 15.575717], [8.363429, 6.375766, 16.807945], [6.396208, 8.132904, 17.415035], [6.39153, 5.460003, 18.414235], [8.364217, 7.288228, 19.314826], [2.449344, 3.339854, 0.023458], [4.422766, 5.107775, 0.888989], [6.386712, 6.93462, 1.792822], [6.397167, 4.256493, 2.809085], [4.421593, 5.984345, 3.395051], [4.418373, 3.418638, 4.696018], [4.418807, 6.128899, 14.351622], [6.385565, 7.875542, 13.723463], [4.417492, 9.622638, 12.708656], [4.417461, 7.04097, 11.851268], [6.380861, 8.809746, 10.955426], [2.455692, 6.140646, 10.108741], [4.417288, 7.907084, 9.227667], [6.343262, 0.922512, 8.334341], [6.378407, 7.126654, 7.483526], [4.417159, 8.917657, 6.486846], [4.417132, 6.277517, 5.847883], [8.358551, 8.889395, 15.541695], [2.455762, 1.983064, 16.796034], [8.359345, 3.723267, 17.424144], [8.362831, 9.858714, 18.396033], [2.450387, 2.87919, 19.31253], [4.422276, 7.735629, 0.010006], [6.387704, 0.702402, 0.875737], [0.482016, 2.544445, 1.794504], [0.480651, 8.670163, 2.773844], [6.397728, 1.61047, 3.374588], [6.381086, 7.912808, 4.638919], [6.386592, 1.707139, 14.329747], [8.359443, 3.461038, 13.741127], [6.384502, 5.207791, 12.762037], [6.379786, 2.639646, 11.820408], [8.356939, 4.393697, 10.99239], [4.417035, 1.805442, 10.037559], [6.352956, 3.523828, 9.167823], [8.357082, 5.287608, 8.366771], [8.357103, 2.724002, 7.443991], [6.324349, 4.466699, 6.497989], [6.375069, 1.835122, 5.848264], [2.445761, 4.512328, 15.58099], [4.420187, 6.384607, 16.814411], [2.445782, 8.136316, 17.411868], [2.451812, 5.457529, 18.417043], [4.418777, 7.289484, 19.319564], [6.394103, 3.339226, 0.02289], [0.480747, 5.116375, 0.895507], [2.456315, 6.935065, 1.794337], [2.44515, 4.256045, 2.809412], [0.481999, 6.046293, 3.402415], [0.478559, 3.589559, 4.702942], [8.355722, 6.126016, 14.339531], [2.449745, 7.873436, 13.722756], [8.356935, 9.626281, 12.703901], [8.357065, 7.035078, 11.832814], [2.453431, 8.80942, 10.955719], [6.379099, 6.140821, 10.108702], [8.357138, 7.946285, 9.212651], [2.49136, 0.922437, 8.334439], [2.456457, 7.126737, 7.483508], [8.357441, 8.880789, 6.491961], [8.356905, 6.249855, 5.877047]]}}, {"cell": "clean Σ9(221) tilt boundary", "k_mesh": [4, 4, 2], "energy_eV": -1203525.8249037806, "stress_GPa": [[3.3946, -0.0, -0.0], [-0.0, 2.3259, 0.1208], [-0.0, 0.1208, -1.2792]], "total_site_moment_bohr_magnetons": 0.0, "start_made_by": "relaxation in the learned potential PET-OMat", "start_angstrom": {"symbols": ["Pt", "Pt", "Pt", "Pt", "Pt", "Pt", "Pt", "Pt", "Pt", "Pt", "Pt", "Pt", "Pt", "Pt", "Pt", "Pt", "Pt", "Pt", "Pt", "Pt", "Pt", "Pt", "Pt", "Pt", "Pt", "Pt", "Pt", "Pt", "Pt", "Pt", "Pt", "Pt", "Pt", "Pt", "Pt", "Pt", "Pt", "Pt", "Pt", "Pt", "Pt", "Pt", "Pt", "Pt", "Pt", "Pt", "Pt", "Pt", "Pt", "Pt", "Pt", "Pt", "Pt", "Pt", "Pt", "Pt", "Pt", "Pt", "Pt", "Pt", "Pt", "Pt", "Pt", "Pt", "Pt", "Pt", "Pt", "Pt", "Pt", "Pt", "Pt", "Pt", "Pt", "Pt", "Pt", "Pt", "Pt", "Pt", "Pt", "Pt", "Pt", "Pt", "Pt", "Pt", "Pt", "Pt", "Pt", "Pt", "Pt", "Pt", "Pt", "Pt", "Pt", "Pt", "Pt", "Pt"], "cell": [[8.357578, -0.0, -0.0], [-0.0, 8.357578, -0.0], [0.0, -0.835758, 21.700238]], "positions": [[0.687233, 4.968288, 16.364785], [2.080163, 0.817056, 17.518938], [0.687233, 3.093377, 18.173391], [2.080163, 5.440417, 18.677649], [0.687233, -0.65236, 19.332204], [2.080163, 1.646918, 20.132494], [0.687233, 4.044079, 20.742742], [2.080163, 6.387118, 21.317211], [0.687233, 1.113119, 0.409642], [2.080163, 3.456158, 0.984111], [0.687233, 5.853319, 1.594359], [2.080163, 8.152597, 2.394649], [0.687233, 2.059821, 3.049204], [2.080163, 4.40686, 3.553462], [0.687233, 6.683182, 4.207915], [2.080163, 2.531949, 5.362068], [2.080163, 7.262632, 15.732146], [0.687233, 1.244306, 15.19602], [2.080163, 3.504013, 14.542173], [0.687233, 5.818249, 13.769785], [2.080163, -0.184557, 13.14174], [0.687233, 2.145994, 12.554243], [2.080163, 4.441418, 11.825982], [0.687233, 6.758152, 11.163267], [2.080163, 0.742085, 10.563586], [0.687233, 3.058819, 9.900871], [2.080163, 5.354244, 9.17261], [0.687233, 7.684794, 8.585113], [2.080163, 1.681988, 7.957068], [0.687233, 3.996224, 7.18468], [2.080163, 6.255931, 6.530833], [0.687233, 0.237605, 5.994707], [3.473093, 4.968288, 16.364785], [4.866022, 0.817056, 17.518938], [3.473093, 3.093377, 18.173391], [4.866022, 5.440417, 18.677649], [3.473093, -0.65236, 19.332204], [4.866022, 1.646918, 20.132494], [3.473093, 4.044079, 20.742742], [4.866022, 6.387118, 21.317211], [3.473093, 1.113119, 0.409642], [4.866022, 3.456158, 0.984111], [3.473093, 5.853319, 1.594359], [4.866022, 8.152597, 2.394649], [3.473093, 2.059821, 3.049204], [4.866022, 4.40686, 3.553462], [3.473093, 6.683182, 4.207915], [4.866022, 2.531949, 5.362068], [4.866022, 7.262632, 15.732146], [3.473093, 1.244306, 15.19602], [4.866022, 3.504013, 14.542173], [3.473093, 5.818249, 13.769785], [4.866022, -0.184557, 13.14174], [3.473093, 2.145994, 12.554243], [4.866022, 4.441418, 11.825982], [3.473093, 6.758152, 11.163267], [4.866022, 0.742085, 10.563586], [3.473093, 3.058819, 9.900871], [4.866022, 5.354244, 9.17261], [3.473093, 7.684794, 8.585113], [4.866022, 1.681988, 7.957068], [3.473093, 3.996224, 7.18468], [4.866022, 6.255931, 6.530833], [3.473093, 0.237605, 5.994707], [6.258952, 4.968288, 16.364785], [7.651882, 0.817056, 17.518938], [6.258952, 3.093377, 18.173391], [7.651882, 5.440417, 18.677649], [6.258952, -0.65236, 19.332204], [7.651882, 1.646918, 20.132494], [6.258952, 4.044079, 20.742742], [7.651882, 6.387118, 21.317211], [6.258952, 1.113119, 0.409642], [7.651882, 3.456158, 0.984111], [6.258952, 5.853319, 1.594359], [7.651882, 8.152597, 2.394649], [6.258952, 2.059821, 3.049204], [7.651882, 4.40686, 3.553462], [6.258952, 6.683182, 4.207915], [7.651882, 2.531949, 5.362068], [7.651882, 7.262632, 15.732146], [6.258952, 1.244306, 15.19602], [7.651882, 3.504013, 14.542173], [6.258952, 5.818249, 13.769785], [7.651882, -0.184557, 13.14174], [6.258952, 2.145994, 12.554243], [7.651882, 4.441418, 11.825982], [6.258952, 6.758152, 11.163267], [7.651882, 0.742085, 10.563586], [6.258952, 3.058819, 9.900871], [7.651882, 5.354244, 9.17261], [6.258952, 7.684794, 8.585113], [7.651882, 1.681988, 7.957068], [6.258952, 3.996224, 7.18468], [7.651882, 6.255931, 6.530833], [6.258952, 0.237605, 5.994707]]}, "relaxed_by_dft_angstrom": {"symbols": ["Pt", "Pt", "Pt", "Pt", "Pt", "Pt", "Pt", "Pt", "Pt", "Pt", "Pt", "Pt", "Pt", "Pt", "Pt", "Pt", "Pt", "Pt", "Pt", "Pt", "Pt", "Pt", "Pt", "Pt", "Pt", "Pt", "Pt", "Pt", "Pt", "Pt", "Pt", "Pt", "Pt", "Pt", "Pt", "Pt", "Pt", "Pt", "Pt", "Pt", "Pt", "Pt", "Pt", "Pt", "Pt", "Pt", "Pt", "Pt", "Pt", "Pt", "Pt", "Pt", "Pt", "Pt", "Pt", "Pt", "Pt", "Pt", "Pt", "Pt", "Pt", "Pt", "Pt", "Pt", "Pt", "Pt", "Pt", "Pt", "Pt", "Pt", "Pt", "Pt", "Pt", "Pt", "Pt", "Pt", "Pt", "Pt", "Pt", "Pt", "Pt", "Pt", "Pt", "Pt", "Pt", "Pt", "Pt", "Pt", "Pt", "Pt", "Pt", "Pt", "Pt", "Pt", "Pt", "Pt"], "cell": [[8.357578, 0.0, 0.0], [0.0, 8.357578, 0.0], [0.0, -0.835758, 21.700238]], "positions": [[0.687233, 4.967512, 16.358728], [2.080163, 0.787674, 17.532526], [0.687233, 3.085748, 18.166855], [2.080163, 5.41784, 18.670108], [0.687233, -0.672473, 19.336219], [2.080163, 1.645806, 20.129926], [0.687233, 4.046754, 20.746951], [2.080163, 6.384783, 21.322869], [0.687233, 1.115454, 0.403984], [2.080163, 3.453483, 0.979902], [0.687233, 5.854431, 1.596927], [2.080163, 8.172711, 2.390634], [0.687233, 2.082397, 3.056745], [2.080163, 4.414489, 3.559998], [0.687233, 6.712563, 4.194327], [2.080163, 2.532725, 5.368125], [2.080163, 7.266, 15.711458], [0.687233, 1.245569, 15.215263], [2.080163, 3.506523, 14.548405], [0.687233, 5.819234, 13.757438], [2.080163, -0.182701, 13.127717], [0.687233, 2.153963, 12.572871], [2.080163, 4.440197, 11.824924], [0.687233, 6.74884, 11.146258], [2.080163, 0.751398, 10.580595], [0.687233, 3.06004, 9.901929], [2.080163, 5.346274, 9.153982], [0.687233, 7.682938, 8.599136], [2.080163, 1.681003, 7.969415], [0.687233, 3.993714, 7.178448], [2.080163, 6.254669, 6.51159], [0.687233, 0.234237, 6.015395], [3.473093, 4.967512, 16.358728], [4.866022, 0.787674, 17.532526], [3.473093, 3.085748, 18.166855], [4.866022, 5.41784, 18.670108], [3.473093, -0.672473, 19.336219], [4.866022, 1.645806, 20.129926], [3.473093, 4.046754, 20.746951], [4.866022, 6.384783, 21.322869], [3.473093, 1.115454, 0.403984], [4.866022, 3.453483, 0.979902], [3.473093, 5.854431, 1.596927], [4.866022, 8.172711, 2.390634], [3.473093, 2.082397, 3.056745], [4.866022, 4.414489, 3.559998], [3.473093, 6.712563, 4.194327], [4.866022, 2.532725, 5.368125], [4.866022, 7.266, 15.711458], [3.473093, 1.245569, 15.215263], [4.866022, 3.506523, 14.548405], [3.473093, 5.819234, 13.757438], [4.866022, -0.182701, 13.127717], [3.473093, 2.153963, 12.572871], [4.866022, 4.440197, 11.824924], [3.473093, 6.74884, 11.146258], [4.866022, 0.751398, 10.580595], [3.473093, 3.06004, 9.901929], [4.866022, 5.346274, 9.153982], [3.473093, 7.682938, 8.599136], [4.866022, 1.681003, 7.969415], [3.473093, 3.993714, 7.178448], [4.866022, 6.254669, 6.51159], [3.473093, 0.234237, 6.015395], [6.258952, 4.967512, 16.358728], [7.651882, 0.787674, 17.532526], [6.258952, 3.085748, 18.166855], [7.651882, 5.41784, 18.670108], [6.258952, -0.672473, 19.336219], [7.651882, 1.645806, 20.129926], [6.258952, 4.046754, 20.746951], [7.651882, 6.384783, 21.322869], [6.258952, 1.115454, 0.403984], [7.651882, 3.453483, 0.979902], [6.258952, 5.854431, 1.596927], [7.651882, 8.172711, 2.390634], [6.258952, 2.082397, 3.056745], [7.651882, 4.414489, 3.559998], [6.258952, 6.712563, 4.194327], [7.651882, 2.532725, 5.368125], [7.651882, 7.266, 15.711458], [6.258952, 1.245569, 15.215263], [7.651882, 3.506523, 14.548405], [6.258952, 5.819234, 13.757438], [7.651882, -0.182701, 13.127717], [6.258952, 2.153963, 12.572871], [7.651882, 4.440197, 11.824924], [6.258952, 6.74884, 11.146258], [7.651882, 0.751398, 10.580595], [6.258952, 3.06004, 9.901929], [7.651882, 5.346274, 9.153982], [6.258952, 7.682938, 8.599136], [7.651882, 1.681003, 7.969415], [6.258952, 3.993714, 7.178448], [7.651882, 6.254669, 6.51159], [6.258952, 0.234237, 6.015395]]}}, {"cell": "Σ9(221) tilt boundary with one Re", "site": "in place of one Pt, 0.1 Å from site 1, with like sites only 2.79 Å apart, 10 neighbours at 2.53–2.76 Å and the next at 3.85", "energy_from_the_grain_eV": -0.076, "k_mesh": [4, 4, 2], "energy_eV": -1201870.62481243, "stress_GPa": [[3.6552, -0.0, -0.0], [-0.0, 2.5102, 0.0853], [-0.0, 0.0853, -0.7549]], "total_site_moment_bohr_magnetons": 0.0, "start_made_by": "relaxation in the learned potential PET-OMat", "start_angstrom": {"symbols": ["Pt", "Pt", "Pt", "Pt", "Pt", "Pt", "Pt", "Pt", "Pt", "Pt", "Pt", "Pt", "Pt", "Pt", "Pt", "Pt", "Pt", "Pt", "Pt", "Pt", "Pt", "Pt", "Pt", "Pt", "Pt", "Pt", "Pt", "Pt", "Pt", "Pt", "Pt", "Pt", "Pt", "Pt", "Pt", "Pt", "Pt", "Pt", "Pt", "Pt", "Pt", "Pt", "Pt", "Pt", "Pt", "Pt", "Pt", "Re", "Pt", "Pt", "Pt", "Pt", "Pt", "Pt", "Pt", "Pt", "Pt", "Pt", "Pt", "Pt", "Pt", "Pt", "Pt", "Pt", "Pt", "Pt", "Pt", "Pt", "Pt", "Pt", "Pt", "Pt", "Pt", "Pt", "Pt", "Pt", "Pt", "Pt", "Pt", "Pt", "Pt", "Pt", "Pt", "Pt", "Pt", "Pt", "Pt", "Pt", "Pt", "Pt", "Pt", "Pt", "Pt", "Pt", "Pt", "Pt"], "cell": [[8.357578, 0.0, 0.0], [0.0, 8.357578, 0.0], [0.0, -0.835758, 21.700238]], "positions": [[0.688177, 4.959771, 16.359798], [2.082414, 0.799319, 17.538033], [0.688177, 3.093971, 18.181882], [2.082496, 5.433494, 18.670089], [0.688177, -0.655888, 19.341592], [2.08167, 1.65673, 20.146918], [0.688177, 4.06233, 20.748846], [2.082288, 6.400035, 21.324311], [0.688177, 1.127551, 0.417676], [2.083103, 3.453723, 1.006177], [0.688177, 5.853938, 1.596093], [2.080667, 8.174492, 2.389928], [0.688177, 2.087491, 3.085277], [2.08083, 4.426651, 3.567136], [0.688177, 6.726114, 4.20071], [2.120242, 2.560498, 5.37709], [2.081197, 7.264607, 15.725157], [0.688177, 1.244599, 15.22062], [2.082855, 3.502607, 14.544475], [0.688177, 5.817958, 13.765881], [2.085091, -0.179834, 13.139648], [0.688177, 2.153886, 12.571811], [2.082074, 4.443523, 11.818566], [0.688177, 6.760328, 11.171663], [2.084967, 0.747251, 10.583444], [0.688177, 3.05404, 9.905798], [2.081963, 5.343613, 9.150969], [0.688177, 7.670944, 8.608309], [2.080842, 1.668478, 7.974985], [0.688177, 3.95666, 7.196933], [2.078022, 6.259571, 6.519915], [0.688177, 0.249832, 6.018947], [3.475099, 4.959545, 16.359222], [4.866966, 0.803135, 17.538511], [3.473572, 3.096881, 18.186658], [4.866966, 5.429625, 18.677771], [3.47649, -0.657188, 19.343626], [4.866966, 1.656563, 20.151344], [3.473982, 4.0511, 20.765972], [4.866966, 6.39461, 21.331483], [3.476261, 1.135462, 0.428708], [4.866966, 3.464642, 1.033777], [3.48001, 5.84023, 1.607391], [4.866966, 8.146469, 2.37808], [3.498567, 2.051534, 3.13412], [4.866966, 4.38256, 3.702168], [3.463905, 6.713606, 4.195678], [4.866966, 2.474232, 5.389386], [4.866966, 7.263865, 15.729932], [3.47388, 1.241471, 15.216956], [4.866966, 3.501559, 14.543414], [3.474611, 5.816535, 13.759312], [4.866966, -0.189924, 13.142174], [3.478383, 2.15215, 12.56284], [4.866966, 4.441128, 11.8106], [3.475528, 6.752448, 11.144786], [4.866966, 0.750505, 10.565954], [3.475608, 3.062492, 9.879661], [4.866966, 5.355929, 9.137663], [3.47333, 7.695235, 8.577486], [4.866966, 1.710304, 7.919273], [3.506271, 4.001516, 7.113117], [4.866966, 6.300224, 6.506648], [3.506891, 0.300472, 5.951479], [6.258834, 4.959545, 16.359222], [7.651519, 0.799319, 17.538033], [6.260361, 3.096881, 18.186658], [7.651437, 5.433494, 18.670089], [6.257443, -0.657188, 19.343626], [7.652263, 1.65673, 20.146918], [6.259951, 4.0511, 20.765972], [7.651645, 6.400035, 21.324311], [6.257672, 1.135462, 0.428708], [7.65083, 3.453723, 1.006177], [6.253923, 5.84023, 1.607391], [7.653266, 8.174492, 2.389928], [6.235366, 2.051534, 3.13412], [7.653103, 4.426651, 3.567136], [6.270028, 6.713606, 4.195678], [7.613691, 2.560498, 5.37709], [7.652736, 7.264607, 15.725157], [6.260053, 1.241471, 15.216956], [7.651078, 3.502607, 14.544475], [6.259322, 5.816535, 13.759312], [7.648842, -0.179834, 13.139648], [6.25555, 2.15215, 12.56284], [7.651859, 4.443523, 11.818566], [6.258405, 6.752448, 11.144786], [7.648966, 0.747251, 10.583444], [6.258325, 3.062492, 9.879661], [7.65197, 5.343613, 9.150969], [6.260603, 7.695235, 8.577486], [7.653091, 1.668478, 7.974985], [6.227662, 4.001516, 7.113117], [7.655911, 6.259571, 6.519915], [6.227042, 0.300472, 5.951479]]}, "relaxed_by_dft_angstrom": {"symbols": ["Pt", "Pt", "Pt", "Pt", "Pt", "Pt", "Pt", "Pt", "Pt", "Pt", "Pt", "Pt", "Pt", "Pt", "Pt", "Pt", "Pt", "Pt", "Pt", "Pt", "Pt", "Pt", "Pt", "Pt", "Pt", "Pt", "Pt", "Pt", "Pt", "Pt", "Pt", "Pt", "Pt", "Pt", "Pt", "Pt", "Pt", "Pt", "Pt", "Pt", "Pt", "Pt", "Pt", "Pt", "Pt", "Pt", "Pt", "Re", "Pt", "Pt", "Pt", "Pt", "Pt", "Pt", "Pt", "Pt", "Pt", "Pt", "Pt", "Pt", "Pt", "Pt", "Pt", "Pt", "Pt", "Pt", "Pt", "Pt", "Pt", "Pt", "Pt", "Pt", "Pt", "Pt", "Pt", "Pt", "Pt", "Pt", "Pt", "Pt", "Pt", "Pt", "Pt", "Pt", "Pt", "Pt", "Pt", "Pt", "Pt", "Pt", "Pt", "Pt", "Pt", "Pt", "Pt", "Pt"], "cell": [[8.357578, 0.0, 0.0], [0.0, 8.357578, 0.0], [0.0, -0.835758, 21.700238]], "positions": [[0.688177, 4.963318, 16.364088], [2.084558, 0.811333, 17.534585], [0.688177, 3.099192, 18.184808], [2.082593, 5.440926, 18.673021], [0.688177, -0.647314, 19.335741], [2.081854, 1.657097, 20.147676], [0.688177, 4.055821, 20.747766], [2.080816, 6.395768, 21.319819], [0.688177, 1.121901, 0.417733], [2.084223, 3.448467, 1.007722], [0.688177, 5.848076, 1.590559], [2.078194, 8.156523, 2.386546], [0.688177, 2.073495, 3.080362], [2.084143, 4.420898, 3.561773], [0.688177, 6.704103, 4.206812], [2.108658, 2.557923, 5.379135], [2.079248, 7.264343, 15.732329], [0.688177, 1.245591, 15.21901], [2.083182, 3.50419, 14.546404], [0.688177, 5.819314, 13.768874], [2.083339, -0.179688, 13.143123], [0.688177, 2.153729, 12.572325], [2.082407, 4.442949, 11.822], [0.688177, 6.762514, 11.174709], [2.084485, 0.74764, 10.579994], [0.688177, 3.058432, 9.912087], [2.082938, 5.347841, 9.154642], [0.688177, 7.670188, 8.606657], [2.074903, 1.675339, 7.976778], [0.688177, 3.972315, 7.199109], [2.085584, 6.267512, 6.523547], [0.688177, 0.241583, 6.017253], [3.475312, 4.962494, 16.36238], [4.866966, 0.812092, 17.535787], [3.474952, 3.10158, 18.190585], [4.866966, 5.438966, 18.679535], [3.475236, -0.652607, 19.34267], [4.866966, 1.654504, 20.152412], [3.474799, 4.048989, 20.766465], [4.866966, 6.392591, 21.329736], [3.474896, 1.127954, 0.428676], [4.866966, 3.452159, 1.035317], [3.482461, 5.832495, 1.609363], [4.866966, 8.134249, 2.380102], [3.491993, 2.03049, 3.138249], [4.866966, 4.36965, 3.697782], [3.46283, 6.700538, 4.201796], [4.866966, 2.478191, 5.384307], [4.866966, 7.265501, 15.731334], [3.472971, 1.23781, 15.211291], [4.866966, 3.500552, 14.544503], [3.474978, 5.816725, 13.762547], [4.866966, -0.189891, 13.139056], [3.477836, 2.150305, 12.560275], [4.866966, 4.440319, 11.811922], [3.474274, 6.752495, 11.14715], [4.866966, 0.749685, 10.561221], [3.475302, 3.066686, 9.879314], [4.866966, 5.361448, 9.137548], [3.473136, 7.705042, 8.573901], [4.866966, 1.725058, 7.90988], [3.509926, 4.011231, 7.106612], [4.866966, 6.322296, 6.516162], [3.508321, 0.316625, 5.936246], [6.258621, 4.962494, 16.36238], [7.649375, 0.811333, 17.534585], [6.25898, 3.10158, 18.190585], [7.65134, 5.440926, 18.673021], [6.258697, -0.652607, 19.34267], [7.652079, 1.657097, 20.147676], [6.259134, 4.048989, 20.766465], [7.653117, 6.395768, 21.319819], [6.259037, 1.127954, 0.428676], [7.64971, 3.448467, 1.007722], [6.251471, 5.832495, 1.609363], [7.655739, 8.156523, 2.386546], [6.24194, 2.03049, 3.138249], [7.64979, 4.420898, 3.561773], [6.271102, 6.700538, 4.201796], [7.625275, 2.557923, 5.379135], [7.654685, 7.264343, 15.732329], [6.260962, 1.23781, 15.211291], [7.65075, 3.50419, 14.546404], [6.258955, 5.816725, 13.762547], [7.650594, -0.179688, 13.143123], [6.256097, 2.150305, 12.560275], [7.651526, 4.442949, 11.822], [6.259659, 6.752495, 11.14715], [7.649447, 0.74764, 10.579994], [6.258631, 3.066686, 9.879314], [7.650995, 5.347841, 9.154642], [6.260797, 7.705042, 8.573901], [7.65903, 1.675339, 7.976778], [6.224007, 4.011231, 7.106612], [7.648348, 6.267512, 6.523547], [6.225611, 0.316625, 5.936246]]}}, {"cell": "Σ9(221) tilt boundary with one Re", "site": "in place of one Pt, 0.1 Å from site 1, with like sites only 2.79 Å apart, 10 neighbours at 2.55–2.76 Å and the next at 3.86", "energy_from_the_grain_eV": -0.055, "k_mesh": [4, 4, 2], "energy_eV": -1201870.6042472937, "stress_GPa": [[3.6585, -0.0, -0.0], [-0.0, 2.5011, 0.1404], [-0.0, 0.1404, -0.8067]], "total_site_moment_bohr_magnetons": 0.0, "start_made_by": "relaxation in the learned potential PET-OMat", "start_angstrom": {"symbols": ["Pt", "Pt", "Pt", "Pt", "Pt", "Pt", "Pt", "Pt", "Pt", "Pt", "Pt", "Pt", "Pt", "Pt", "Pt", "Pt", "Pt", "Pt", "Pt", "Pt", "Pt", "Pt", "Pt", "Pt", "Pt", "Pt", "Pt", "Pt", "Pt", "Pt", "Pt", "Pt", "Pt", "Re", "Pt", "Pt", "Pt", "Pt", "Pt", "Pt", "Pt", "Pt", "Pt", "Pt", "Pt", "Pt", "Pt", "Pt", "Pt", "Pt", "Pt", "Pt", "Pt", "Pt", "Pt", "Pt", "Pt", "Pt", "Pt", "Pt", "Pt", "Pt", "Pt", "Pt", "Pt", "Pt", "Pt", "Pt", "Pt", "Pt", "Pt", "Pt", "Pt", "Pt", "Pt", "Pt", "Pt", "Pt", "Pt", "Pt", "Pt", "Pt", "Pt", "Pt", "Pt", "Pt", "Pt", "Pt", "Pt", "Pt", "Pt", "Pt", "Pt", "Pt", "Pt", "Pt"], "cell": [[8.357578, 0.0, 0.0], [0.0, 8.357578, 0.0], [0.0, -0.835758, 21.700238]], "positions": [[0.688177, 4.956369, 16.358652], [2.118052, 0.771043, 17.541255], [0.688177, 3.082604, 18.172035], [2.077004, 5.431156, 18.671199], [0.688177, -0.620221, 19.358275], [2.082249, 1.672932, 20.136334], [0.688177, 4.069102, 20.753737], [2.082366, 6.395109, 21.316281], [0.688177, 1.133703, 0.403688], [2.084892, 3.47155, 0.985791], [0.688177, 5.852721, 1.619295], [2.083022, 8.183742, 2.378308], [0.688177, 2.09173, 3.055615], [2.081989, 4.424956, 3.576338], [0.688177, 6.731117, 4.196609], [2.084028, 2.528497, 5.367958], [2.080849, 7.25873, 15.721496], [0.688177, 1.243818, 15.24347], [2.081359, 3.505764, 14.54386], [0.688177, 5.825457, 13.755218], [2.083512, -0.176078, 13.154649], [0.688177, 2.146252, 12.584462], [2.081381, 4.429216, 11.827138], [0.688177, 6.74052, 11.147965], [2.081659, 0.747024, 10.597937], [0.688177, 3.053025, 9.904606], [2.083029, 5.340588, 9.157968], [0.688177, 7.680163, 8.60935], [2.08165, 1.679691, 7.978093], [0.688177, 3.991977, 7.178078], [2.081927, 6.255168, 6.514023], [0.688177, 0.237796, 6.02775], [3.462933, 4.970339, 16.354961], [4.866966, 0.855763, 17.555234], [3.506752, 3.033786, 18.108186], [4.866966, 5.388137, 18.659496], [3.507493, -0.667213, 19.27004], [4.866966, 1.628829, 20.086154], [3.472865, 4.044176, 20.724341], [4.866966, 6.384204, 21.303471], [3.475813, 1.126504, 0.380238], [4.866966, 3.472783, 0.972743], [3.476154, 5.861105, 1.595453], [4.866966, 8.187879, 2.37258], [3.478691, 2.104766, 3.044688], [4.866966, 4.434527, 3.593012], [3.474009, 6.736118, 4.1894], [4.866966, 2.522978, 5.370518], [4.866966, 7.30556, 15.8611], [3.495664, 1.276265, 15.294336], [4.866966, 3.532535, 14.537026], [3.480274, 5.837496, 13.767263], [4.866966, -0.185164, 13.184159], [3.478012, 2.140396, 12.597074], [4.866966, 4.434394, 11.833564], [3.474116, 6.749526, 11.167413], [4.866966, 0.748479, 10.603605], [3.47574, 3.05379, 9.908218], [4.866966, 5.343231, 9.165157], [3.474783, 7.678799, 8.616616], [4.866966, 1.677797, 7.979725], [3.474632, 3.99246, 7.181095], [4.866966, 6.254898, 6.514269], [3.473196, 0.233828, 6.030601], [6.271, 4.970339, 16.354961], [7.615881, 0.771043, 17.541255], [6.227181, 3.033786, 18.108186], [7.656929, 5.431156, 18.671199], [6.22644, -0.667213, 19.27004], [7.651684, 1.672932, 20.136334], [6.261068, 4.044176, 20.724341], [7.651567, 6.395109, 21.316281], [6.25812, 1.126504, 0.380238], [7.649041, 3.47155, 0.985791], [6.257779, 5.861105, 1.595453], [7.650911, 8.183742, 2.378308], [6.255242, 2.104766, 3.044688], [7.651944, 4.424956, 3.576338], [6.259924, 6.736118, 4.1894], [7.649905, 2.528497, 5.367958], [7.653084, 7.25873, 15.721496], [6.238269, 1.276265, 15.294336], [7.652574, 3.505764, 14.54386], [6.253659, 5.837496, 13.767263], [7.650421, -0.176078, 13.154649], [6.255921, 2.140396, 12.597074], [7.652552, 4.429216, 11.827138], [6.259817, 6.749526, 11.167413], [7.652274, 0.747024, 10.597937], [6.258193, 3.05379, 9.908218], [7.650904, 5.340588, 9.157968], [6.25915, 7.678799, 8.616616], [7.652283, 1.679691, 7.978093], [6.259301, 3.99246, 7.181095], [7.652006, 6.255168, 6.514023], [6.260737, 0.233828, 6.030601]]}, "relaxed_by_dft_angstrom": {"symbols": ["Pt", "Pt", "Pt", "Pt", "Pt", "Pt", "Pt", "Pt", "Pt", "Pt", "Pt", "Pt", "Pt", "Pt", "Pt", "Pt", "Pt", "Pt", "Pt", "Pt", "Pt", "Pt", "Pt", "Pt", "Pt", "Pt", "Pt", "Pt", "Pt", "Pt", "Pt", "Pt", "Pt", "Re", "Pt", "Pt", "Pt", "Pt", "Pt", "Pt", "Pt", "Pt", "Pt", "Pt", "Pt", "Pt", "Pt", "Pt", "Pt", "Pt", "Pt", "Pt", "Pt", "Pt", "Pt", "Pt", "Pt", "Pt", "Pt", "Pt", "Pt", "Pt", "Pt", "Pt", "Pt", "Pt", "Pt", "Pt", "Pt", "Pt", "Pt", "Pt", "Pt", "Pt", "Pt", "Pt", "Pt", "Pt", "Pt", "Pt", "Pt", "Pt", "Pt", "Pt", "Pt", "Pt", "Pt", "Pt", "Pt", "Pt", "Pt", "Pt", "Pt", "Pt", "Pt", "Pt"], "cell": [[8.357578, 0.0, 0.0], [0.0, 8.357578, 0.0], [0.0, -0.835758, 21.700238]], "positions": [[0.688177, 4.969644, 16.364906], [2.106907, 0.785698, 17.53889], [0.688177, 3.099379, 18.183472], [2.084235, 5.431796, 18.676878], [0.688177, -0.62552, 19.35689], [2.075285, 1.665786, 20.142121], [0.688177, 4.069703, 20.760306], [2.083188, 6.396877, 21.313997], [0.688177, 1.130253, 0.414719], [2.084791, 3.470878, 0.989204], [0.688177, 5.855177, 1.61768], [2.085642, 8.175946, 2.381635], [0.688177, 2.073479, 3.060471], [2.076223, 4.417494, 3.572113], [0.688177, 6.719075, 4.200069], [2.085311, 2.529565, 5.36949], [2.083222, 7.259521, 15.724074], [0.688177, 1.248595, 15.235086], [2.079349, 3.516132, 14.542215], [0.688177, 5.828979, 13.753962], [2.084299, -0.17265, 13.156704], [0.688177, 2.150516, 12.579591], [2.080603, 4.434265, 11.825897], [0.688177, 6.747808, 11.149104], [2.082038, 0.746806, 10.593139], [0.688177, 3.053386, 9.89932], [2.083434, 5.343572, 9.160715], [0.688177, 7.679231, 8.6032], [2.082859, 1.679543, 7.975818], [0.688177, 3.994448, 7.178676], [2.082067, 6.255808, 6.516176], [0.688177, 0.239623, 6.022727], [3.461983, 4.974029, 16.36382], [4.866966, 0.866168, 17.542549], [3.508603, 3.017817, 18.101019], [4.866966, 5.36914, 18.672353], [3.51018, -0.671177, 19.255506], [4.866966, 1.608593, 20.080869], [3.471886, 4.03314, 20.725978], [4.866966, 6.383535, 21.29639], [3.475412, 1.123937, 0.383393], [4.866966, 3.47168, 0.971618], [3.476284, 5.863048, 1.59343], [4.866966, 8.180338, 2.373816], [3.478435, 2.096922, 3.045928], [4.866966, 4.427281, 3.584301], [3.474179, 6.718904, 4.194846], [4.866966, 2.525247, 5.371333], [4.866966, 7.311605, 15.856945], [3.488875, 1.285812, 15.292338], [4.866966, 3.537782, 14.539396], [3.48215, 5.84423, 13.77343], [4.866966, -0.172515, 13.185555], [3.475879, 2.145609, 12.593413], [4.866966, 4.437741, 11.836225], [3.475555, 6.752964, 11.169597], [4.866966, 0.751514, 10.598842], [3.47411, 3.057506, 9.908661], [4.866966, 5.344433, 9.169339], [3.47549, 7.679686, 8.61301], [4.866966, 1.67988, 7.978131], [3.474521, 3.994881, 7.182607], [4.866966, 6.255364, 6.519506], [3.474961, 0.23258, 6.024146], [6.271949, 4.974029, 16.36382], [7.627026, 0.785698, 17.53889], [6.22533, 3.017817, 18.101019], [7.649698, 5.431796, 18.676878], [6.223752, -0.671177, 19.255506], [7.658647, 1.665786, 20.142121], [6.262047, 4.03314, 20.725978], [7.650745, 6.396877, 21.313997], [6.258521, 1.123937, 0.383393], [7.649142, 3.470878, 0.989204], [6.257648, 5.863048, 1.59343], [7.64829, 8.175946, 2.381635], [6.255498, 2.096922, 3.045928], [7.65771, 4.417494, 3.572113], [6.259754, 6.718904, 4.194846], [7.648622, 2.529565, 5.36949], [7.65071, 7.259521, 15.724074], [6.245058, 1.285812, 15.292338], [7.654584, 3.516132, 14.542215], [6.251782, 5.84423, 13.77343], [7.649634, -0.17265, 13.156704], [6.258054, 2.145609, 12.593413], [7.65333, 4.434265, 11.825897], [6.258378, 6.752964, 11.169597], [7.651895, 0.746806, 10.593139], [6.259823, 3.057506, 9.908661], [7.650498, 5.343572, 9.160715], [6.258443, 7.679686, 8.61301], [7.651073, 1.679543, 7.975818], [6.259412, 3.994881, 7.182607], [7.651865, 6.255808, 6.516176], [6.258972, 0.23258, 6.024146]]}}, {"cell": "Σ9(221) tilt boundary with one Re", "site": "in place of one Pt, 0.0 Å from site 5, with like sites only 2.76 Å apart, 12 neighbours at 2.72–2.87 Å and the next at 3.86", "energy_from_the_grain_eV": 0.073, "k_mesh": [4, 4, 2], "energy_eV": -1201870.4788960267, "stress_GPa": [[3.5683, -0.0, -0.0], [-0.0, 2.2786, 0.139], [-0.0, 0.139, -0.9464]], "total_site_moment_bohr_magnetons": 0.0, "start_made_by": "relaxation in the learned potential PET-OMat", "start_angstrom": {"symbols": ["Pt", "Pt", "Pt", "Pt", "Pt", "Pt", "Pt", "Pt", "Pt", "Pt", "Pt", "Pt", "Pt", "Pt", "Pt", "Pt", "Pt", "Pt", "Pt", "Pt", "Pt", "Pt", "Pt", "Pt", "Pt", "Pt", "Pt", "Pt", "Pt", "Pt", "Pt", "Pt", "Pt", "Pt", "Pt", "Pt", "Pt", "Pt", "Pt", "Pt", "Re", "Pt", "Pt", "Pt", "Pt", "Pt", "Pt", "Pt", "Pt", "Pt", "Pt", "Pt", "Pt", "Pt", "Pt", "Pt", "Pt", "Pt", "Pt", "Pt", "Pt", "Pt", "Pt", "Pt", "Pt", "Pt", "Pt", "Pt", "Pt", "Pt", "Pt", "Pt", "Pt", "Pt", "Pt", "Pt", "Pt", "Pt", "Pt", "Pt", "Pt", "Pt", "Pt", "Pt", "Pt", "Pt", "Pt", "Pt", "Pt", "Pt", "Pt", "Pt", "Pt", "Pt", "Pt", "Pt"], "cell": [[8.357578, 0.0, 0.0], [0.0, 8.357578, 0.0], [0.0, -0.835758, 21.700238]], "positions": [[0.695096, 4.982547, 16.371961], [2.083679, 0.79697, 17.54527], [0.671083, 3.077683, 18.172969], [2.078245, 5.411994, 18.696212], [0.685069, -0.68494, 19.336162], [2.10144, 1.639469, 20.149795], [0.690741, 4.043637, 20.760075], [2.102209, 6.430951, 21.360961], [0.733937, 1.127192, 0.402061], [2.09916, 3.426327, 0.970535], [0.688759, 5.858018, 1.600378], [2.09887, 8.188123, 2.344728], [0.683461, 2.088579, 3.06849], [2.079831, 4.412807, 3.563642], [0.685852, 6.690439, 4.197761], [2.087549, 2.516813, 5.361406], [2.082507, 7.276652, 15.721524], [0.688138, 1.252144, 15.221858], [2.082027, 3.512463, 14.557842], [0.689532, 5.82311, 13.76416], [2.081137, -0.178108, 13.133545], [0.688517, 2.15937, 12.580277], [2.081625, 4.443686, 11.829516], [0.689265, 6.753519, 11.154228], [2.081363, 0.757517, 10.584172], [0.689025, 3.064607, 9.906204], [2.082127, 5.350723, 9.155559], [0.69136, 7.693592, 8.605879], [2.081239, 1.687106, 7.968033], [0.688378, 4.004894, 7.184594], [2.082024, 6.260397, 6.511188], [0.687415, 0.236474, 6.006073], [3.474037, 4.984343, 16.370297], [4.864394, 0.79697, 17.54527], [3.474037, 3.094326, 18.175515], [4.869828, 5.411994, 18.696212], [3.474037, -0.652183, 19.392081], [4.846634, 1.639469, 20.149795], [3.474037, 4.073483, 20.751317], [4.845864, 6.430951, 21.360961], [3.474037, 1.145948, 0.400775], [4.848913, 3.426327, 0.970535], [3.474037, 5.829564, 1.604661], [4.849204, 8.188123, 2.344728], [3.474037, 2.092941, 2.981906], [4.868243, 4.412807, 3.563642], [3.474037, 6.726869, 4.182083], [4.860524, 2.516813, 5.361406], [4.865566, 7.276652, 15.721524], [3.474037, 1.251635, 15.222387], [4.866046, 3.512463, 14.557842], [3.474037, 5.823868, 13.763387], [4.866937, -0.178108, 13.133545], [3.474037, 2.158791, 12.577637], [4.866448, 4.443686, 11.829516], [3.474037, 6.753291, 11.150711], [4.86671, 0.757517, 10.584172], [3.474037, 3.065576, 9.902237], [4.865946, 5.350723, 9.155559], [3.474037, 7.686585, 8.603354], [4.866834, 1.687106, 7.968033], [3.474037, 3.995432, 7.169857], [4.866049, 6.260397, 6.511188], [3.474037, 0.233167, 6.017499], [6.252978, 4.982547, 16.371961], [7.652826, 0.78107, 17.533174], [6.276991, 3.077683, 18.172969], [7.652826, 5.401049, 18.689757], [6.263004, -0.68494, 19.336162], [7.652826, 1.614576, 20.130105], [6.257333, 4.043637, 20.760075], [7.652826, 6.395186, 21.341183], [6.214136, 1.127192, 0.402061], [7.652826, 3.444391, 0.97563], [6.259314, 5.858018, 1.600378], [7.652826, 8.194608, 2.398456], [6.264612, 2.088579, 3.06849], [7.652826, 4.41429, 3.557609], [6.262222, 6.690439, 4.197761], [7.652826, 2.543915, 5.381784], [7.652826, 7.267419, 15.711947], [6.259935, 1.252144, 15.221858], [7.652826, 3.515455, 14.561645], [6.258542, 5.82311, 13.76416], [7.652826, -0.177025, 13.132612], [6.259556, 2.15937, 12.580277], [7.652826, 4.44311, 11.832663], [6.258808, 6.753519, 11.154228], [7.652826, 0.757887, 10.587204], [6.259048, 3.064607, 9.906204], [7.652826, 5.353966, 9.169823], [6.256713, 7.693592, 8.605879], [7.652826, 1.686796, 7.972534], [6.259696, 4.004894, 7.184594], [7.652826, 6.275612, 6.541772], [6.260658, 0.236474, 6.006073]]}, "relaxed_by_dft_angstrom": {"symbols": ["Pt", "Pt", "Pt", "Pt", "Pt", "Pt", "Pt", "Pt", "Pt", "Pt", "Pt", "Pt", "Pt", "Pt", "Pt", "Pt", "Pt", "Pt", "Pt", "Pt", "Pt", "Pt", "Pt", "Pt", "Pt", "Pt", "Pt", "Pt", "Pt", "Pt", "Pt", "Pt", "Pt", "Pt", "Pt", "Pt", "Pt", "Pt", "Pt", "Pt", "Re", "Pt", "Pt", "Pt", "Pt", "Pt", "Pt", "Pt", "Pt", "Pt", "Pt", "Pt", "Pt", "Pt", "Pt", "Pt", "Pt", "Pt", "Pt", "Pt", "Pt", "Pt", "Pt", "Pt", "Pt", "Pt", "Pt", "Pt", "Pt", "Pt", "Pt", "Pt", "Pt", "Pt", "Pt", "Pt", "Pt", "Pt", "Pt", "Pt", "Pt", "Pt", "Pt", "Pt", "Pt", "Pt", "Pt", "Pt", "Pt", "Pt", "Pt", "Pt", "Pt", "Pt", "Pt", "Pt"], "cell": [[8.357578, 0.0, 0.0], [0.0, 8.357578, 0.0], [0.0, -0.835758, 21.700238]], "positions": [[0.694345, 4.977907, 16.371593], [2.083939, 0.807003, 17.542697], [0.67579, 3.088306, 18.182694], [2.077933, 5.432006, 18.695957], [0.677853, -0.67707, 19.324455], [2.101965, 1.636524, 20.154526], [0.69512, 4.03872, 20.762225], [2.096938, 6.433498, 21.358513], [0.728967, 1.120367, 0.40799], [2.098449, 3.420693, 0.97128], [0.689103, 5.853408, 1.597421], [2.095428, 8.183459, 2.351267], [0.677591, 2.079244, 3.074304], [2.078042, 4.403056, 3.554909], [0.689071, 6.679224, 4.199761], [2.092015, 2.520677, 5.361948], [2.083463, 7.276217, 15.725511], [0.689967, 1.24918, 15.218422], [2.081914, 3.511247, 14.557385], [0.689604, 5.82326, 13.76821], [2.081345, -0.177877, 13.133888], [0.68935, 2.158418, 12.575207], [2.081164, 4.445087, 11.831145], [0.688447, 6.756134, 11.157694], [2.081749, 0.757038, 10.578357], [0.688748, 3.066953, 9.904189], [2.081175, 5.354866, 9.158298], [0.691501, 7.694093, 8.600554], [2.081948, 1.68798, 7.966924], [0.689606, 4.006072, 7.18473], [2.081185, 6.26049, 6.510605], [0.687433, 0.237116, 5.996937], [3.474037, 4.979159, 16.372961], [4.864135, 0.807003, 17.542697], [3.474037, 3.10353, 18.191149], [4.87014, 5.432006, 18.695957], [3.474037, -0.633944, 19.405779], [4.846108, 1.636524, 20.154526], [3.474037, 4.086068, 20.752717], [4.851136, 6.433498, 21.358513], [3.474037, 1.139018, 0.415231], [4.849624, 3.420693, 0.97128], [3.474037, 5.829104, 1.60315], [4.852646, 8.183459, 2.351267], [3.474037, 2.082797, 2.977342], [4.870031, 4.403056, 3.554909], [3.474037, 6.705054, 4.183528], [4.856059, 2.520677, 5.361948], [4.864611, 7.276217, 15.725511], [3.474037, 1.251142, 15.218664], [4.86616, 3.511247, 14.557385], [3.474037, 5.8243, 13.76706], [4.866729, -0.177877, 13.133888], [3.474037, 2.157873, 12.574554], [4.86691, 4.445087, 11.831145], [3.474037, 6.755394, 11.151803], [4.866325, 0.757038, 10.578357], [3.474037, 3.069003, 9.902754], [4.866898, 5.354866, 9.158298], [3.474037, 7.687746, 8.59567], [4.866125, 1.68798, 7.966924], [3.474037, 3.99921, 7.174908], [4.866888, 6.26049, 6.510605], [3.474037, 0.233064, 6.008122], [6.253728, 4.977907, 16.371593], [7.652826, 0.79731, 17.521923], [6.272283, 3.088306, 18.182694], [7.652826, 5.409908, 18.686196], [6.270221, -0.67707, 19.324455], [7.652826, 1.611896, 20.132399], [6.252953, 4.03872, 20.762225], [7.652826, 6.388868, 21.330452], [6.219106, 1.120367, 0.40799], [7.652826, 3.439715, 0.974962], [6.258971, 5.853408, 1.597421], [7.652826, 8.181308, 2.407335], [6.270483, 2.079244, 3.074304], [7.652826, 4.408698, 3.551791], [6.259002, 6.679224, 4.199761], [7.652826, 2.550853, 5.385022], [7.652826, 7.264833, 15.717498], [6.258106, 1.24918, 15.218422], [7.652826, 3.510618, 14.560178], [6.258469, 5.82326, 13.76821], [7.652826, -0.175171, 13.135598], [6.258724, 2.158418, 12.575207], [7.652826, 4.443226, 11.834013], [6.259626, 6.756134, 11.157694], [7.652826, 0.757766, 10.581789], [6.259325, 3.066953, 9.904189], [7.652826, 5.357546, 9.171352], [6.256573, 7.694093, 8.600554], [7.652826, 1.685176, 7.968988], [6.258467, 4.006072, 7.18473], [7.652826, 6.277788, 6.543637], [6.260641, 0.237116, 5.996937]]}}, {"cell": "clean Σ5(100) twist boundary", "k_mesh": [4, 4, 2], "energy_eV": -1253672.4821451278, "stress_GPa": [[2.4129, -0.0, 0.0], [-0.0, 2.4129, -0.0], [0.0, -0.0, -0.9947]], "total_site_moment_bohr_magnetons": 0.0, "start_made_by": "relaxation in the learned potential PET-OMat", "start_angstrom": {"symbols": ["Pt", "Pt", "Pt", "Pt", "Pt", "Pt", "Pt", "Pt", "Pt", "Pt", "Pt", "Pt", "Pt", "Pt", "Pt", "Pt", "Pt", "Pt", "Pt", "Pt", "Pt", "Pt", "Pt", "Pt", "Pt", "Pt", "Pt", "Pt", "Pt", "Pt", "Pt", "Pt", "Pt", "Pt", "Pt", "Pt", "Pt", "Pt", "Pt", "Pt", "Pt", "Pt", "Pt", "Pt", "Pt", "Pt", "Pt", "Pt", "Pt", "Pt", "Pt", "Pt", "Pt", "Pt", "Pt", "Pt", "Pt", "Pt", "Pt", "Pt", "Pt", "Pt", "Pt", "Pt", "Pt", "Pt", "Pt", "Pt", "Pt", "Pt", "Pt", "Pt", "Pt", "Pt", "Pt", "Pt", "Pt", "Pt", "Pt", "Pt", "Pt", "Pt", "Pt", "Pt", "Pt", "Pt", "Pt", "Pt", "Pt", "Pt", "Pt", "Pt", "Pt", "Pt", "Pt", "Pt", "Pt", "Pt", "Pt", "Pt"], "cell": [[8.357578, -2.785859, 0.0], [2.785859, 8.357578, 0.0], [0.0, 0.0, 20.254744]], "positions": [[8.416863, 2.806473, 16.38125], [2.733292, 2.79215, 16.38125], [2.79638, 5.529245, 16.38125], [5.575078, 2.799312, 16.063227], [8.353775, 0.069378, 16.38125], [9.761777, 4.234107, 18.28281], [4.224013, 4.184331, 18.28281], [6.926142, 1.414292, 18.28281], [1.388378, 1.364517, 18.28281], [1.396289, 4.192241, 18.35527], [8.360937, -2.772407, 0.010568], [8.36079, -0.001973, 0.010568], [8.345511, 2.799459, 0.010568], [2.804644, 2.799164, 0.010568], [2.789365, 5.600597, 0.010568], [1.388378, 1.364517, 1.993071], [9.753866, 1.406382, 1.92061], [9.761777, 4.234107, 1.993071], [4.224013, 4.184331, 1.993071], [6.926142, 1.414292, 1.993071], [2.733292, 2.79215, 3.894631], [2.79638, 5.529245, 3.894631], [8.360937, -2.772407, 4.212654], [8.353775, 0.069378, 3.894631], [8.416863, 2.806473, 3.894631], [3.107089, 6.461373, 14.022003], [8.043066, -0.862749, 14.022003], [7.484735, 3.117183, 14.022003], [9.753866, 1.406382, 14.340026], [3.66542, 2.481441, 14.022003], [7.842003, 1.109005, 12.120443], [1.693665, 2.280378, 12.120443], [9.45649, 3.318245, 12.120443], [3.308152, 4.489618, 12.120443], [8.360937, -2.772407, 12.047982], [9.753866, 1.406382, 10.13794], [3.612547, 2.529863, 10.13794], [3.058666, 6.4085, 10.13794], [8.091489, -0.809877, 10.13794], [7.537608, 3.06876, 10.13794], [3.308152, 4.489618, 8.155438], [5.575078, 2.799312, 8.227898], [7.842003, 1.109005, 8.155438], [1.693665, 2.280378, 8.155438], [9.45649, 3.318245, 8.155438], [8.043066, -0.862749, 6.253878], [7.484735, 3.117183, 6.253878], [9.753866, 1.406382, 5.935855], [3.66542, 2.481441, 6.253878], [3.107089, 6.461373, 6.253878], [2.845144, 0.020614, 16.38125], [8.305011, 5.578009, 16.38125], [5.582239, -0.042474, 16.38125], [8.360937, -2.772407, 16.063227], [5.567916, 5.641097, 16.38125], [4.190058, 1.448247, 18.28281], [7.009873, -1.387388, 18.28281], [4.140283, 6.986011, 18.28281], [6.960097, 4.150376, 18.28281], [4.182148, -1.379477, 18.35527], [5.575078, 2.799312, 0.010568], [5.57493, 5.569745, 0.010568], [2.773793, 0.0136, 0.010568], [8.376362, 5.585024, 0.010568], [5.575225, 0.028878, 0.010568], [6.960097, 4.150376, 1.993071], [4.182148, -1.379477, 1.92061], [4.190058, 1.448247, 1.993071], [7.009873, -1.387388, 1.993071], [4.140283, 6.986011, 1.993071], [8.305011, 5.578009, 3.894631], [5.582239, -0.042474, 3.894631], [5.575078, 2.799312, 4.212654], [5.567916, 5.641097, 3.894631], [2.845144, 0.020614, 3.894631], [5.892948, 0.889654, 14.022003], [5.257207, 4.708969, 14.022003], [1.913017, 0.331323, 14.022003], [4.182148, -1.379477, 14.340026], [9.237138, 5.2673, 14.022003], [5.056144, 6.680724, 12.120443], [7.265384, 5.066238, 12.120443], [3.884771, 0.532386, 12.120443], [6.094011, -1.0821, 12.120443], [5.575078, 2.799312, 12.047982], [4.182148, -1.379477, 10.13794], [9.184266, 5.315723, 10.13794], [5.844526, 0.836781, 10.13794], [5.305629, 4.761842, 10.13794], [1.965889, 0.282901, 10.13794], [6.094011, -1.0821, 8.155438], [8.360937, -2.772407, 8.227898], [5.056144, 6.680724, 8.155438], [7.265384, 5.066238, 8.155438], [3.884771, 0.532386, 8.155438], [5.257207, 4.708969, 6.253878], [1.913017, 0.331323, 6.253878], [4.182148, -1.379477, 5.935855], [9.237138, 5.2673, 6.253878], [5.892948, 0.889654, 6.253878]]}, "relaxed_by_dft_angstrom": {"symbols": ["Pt", "Pt", "Pt", "Pt", "Pt", "Pt", "Pt", "Pt", "Pt", "Pt", "Pt", "Pt", "Pt", "Pt", "Pt", "Pt", "Pt", "Pt", "Pt", "Pt", "Pt", "Pt", "Pt", "Pt", "Pt", "Pt", "Pt", "Pt", "Pt", "Pt", "Pt", "Pt", "Pt", "Pt", "Pt", "Pt", "Pt", "Pt", "Pt", "Pt", "Pt", "Pt", "Pt", "Pt", "Pt", "Pt", "Pt", "Pt", "Pt", "Pt", "Pt", "Pt", "Pt", "Pt", "Pt", "Pt", "Pt", "Pt", "Pt", "Pt", "Pt", "Pt", "Pt", "Pt", "Pt", "Pt", "Pt", "Pt", "Pt", "Pt", "Pt", "Pt", "Pt", "Pt", "Pt", "Pt", "Pt", "Pt", "Pt", "Pt", "Pt", "Pt", "Pt", "Pt", "Pt", "Pt", "Pt", "Pt", "Pt", "Pt", "Pt", "Pt", "Pt", "Pt", "Pt", "Pt", "Pt", "Pt", "Pt", "Pt"], "cell": [[8.357578, -2.785859, 0.0], [2.785859, 8.357578, 0.0], [0.0, 0.0, 20.254744]], "positions": [[8.420555, 2.809846, 16.383291], [2.7296, 2.788777, 16.383291], [2.799753, 5.525553, 16.383291], [5.575078, 2.799312, 16.02925], [8.350402, 0.07307, 16.383291], [9.752574, 4.247241, 18.284519], [4.237148, 4.193533, 18.284519], [6.913007, 1.40509, 18.284519], [1.397581, 1.351382, 18.284519], [1.396289, 4.192241, 18.360767], [8.360937, -2.772407, 0.010568], [8.372102, -0.00792, 0.010568], [8.339564, 2.788147, 0.010568], [2.810591, 2.810477, 0.010568], [2.778053, 5.606543, 0.010568], [1.397581, 1.351382, 1.991362], [9.753867, 1.406382, 1.915114], [9.752574, 4.247241, 1.991362], [4.237148, 4.193533, 1.991362], [6.913007, 1.40509, 1.991362], [2.7296, 2.788777, 3.892589], [2.799753, 5.525553, 3.892589], [8.360937, -2.772407, 4.246631], [8.350402, 0.07307, 3.892589], [8.420555, 2.809846, 3.892589], [3.112002, 6.462302, 14.019961], [8.038153, -0.863679, 14.019961], [7.483805, 3.122096, 14.019961], [9.753867, 1.406382, 14.374003], [3.66635, 2.476527, 14.019961], [7.84699, 1.093762, 12.118734], [1.708908, 2.285364, 12.118734], [9.441247, 3.313259, 12.118734], [3.303165, 4.504861, 12.118734], [8.360937, -2.772407, 12.042486], [9.753867, 1.406382, 10.13794], [3.614577, 2.542481, 10.13794], [3.046048, 6.41053, 10.13794], [8.104107, -0.811906, 10.13794], [7.535578, 3.056142, 10.13794], [3.303165, 4.504861, 8.157147], [5.575078, 2.799312, 8.233395], [7.84699, 1.093762, 8.157147], [1.708908, 2.285364, 8.157147], [9.441247, 3.313259, 8.157147], [8.038153, -0.863679, 6.255919], [7.483805, 3.122096, 6.255919], [9.753867, 1.406382, 5.901878], [3.66635, 2.476527, 6.255919], [3.112002, 6.462302, 6.255919], [2.848836, 0.023987, 16.383291], [8.301319, 5.574636, 16.383291], [5.585612, -0.046166, 16.383291], [8.360937, -2.772407, 16.02925], [5.564543, 5.644789, 16.383291], [4.180856, 1.461382, 18.284519], [7.023007, -1.378185, 18.284519], [4.127148, 6.976808, 18.284519], [6.969299, 4.137241, 18.284519], [4.182148, -1.379477, 18.360767], [5.575078, 2.799312, 0.010568], [5.586243, 5.563799, 0.010568], [2.767846, 0.002287, 0.010568], [8.382309, 5.596336, 0.010568], [5.563913, 0.034825, 0.010568], [6.969299, 4.137241, 1.991362], [4.182148, -1.379477, 1.915114], [4.180856, 1.461382, 1.991362], [7.023007, -1.378185, 1.991362], [4.127148, 6.976808, 1.991362], [8.301319, 5.574636, 3.892589], [5.585612, -0.046166, 3.892589], [5.575078, 2.799312, 4.246631], [5.564543, 5.644789, 3.892589], [2.848836, 0.023987, 3.892589], [5.897862, 0.890584, 14.019961], [5.252293, 4.70804, 14.019961], [1.912087, 0.336237, 14.019961], [4.182148, -1.379477, 14.374003], [9.238068, 5.262387, 14.019961], [5.06113, 6.665481, 12.118734], [7.280627, 5.071224, 12.118734], [3.869528, 0.5274, 12.118734], [6.089025, -1.066858, 12.118734], [5.575078, 2.799312, 12.042486], [4.182148, -1.379477, 10.13794], [9.186296, 5.328341, 10.13794], [5.831908, 0.838811, 10.13794], [5.318247, 4.759812, 10.13794], [1.963859, 0.270283, 10.13794], [6.089025, -1.066858, 8.157147], [8.360937, -2.772407, 8.233395], [5.06113, 6.665481, 8.157147], [7.280627, 5.071224, 8.157147], [3.869528, 0.5274, 8.157147], [5.252293, 4.70804, 6.255919], [1.912087, 0.336237, 6.255919], [4.182148, -1.379477, 5.901878], [9.238068, 5.262387, 6.255919], [5.897862, 0.890584, 6.255919]]}}, {"cell": "Σ5(100) twist boundary with one Re", "site": "in place of one Pt, 0.0 Å from site 4, 12 neighbours at 2.71–2.73 Å and the next at 4.00", "energy_from_the_grain_eV": -0.309, "k_mesh": [4, 4, 2], "energy_eV": -1252017.518815968, "stress_GPa": [[2.5054, -0.0, -0.0], [-0.0, 2.5054, 0.0], [-0.0, 0.0, -0.7948]], "total_site_moment_bohr_magnetons": 0.0, "start_made_by": "relaxation in the learned potential PET-OMat", "start_angstrom": {"symbols": ["Pt", "Pt", "Pt", "Pt", "Pt", "Pt", "Pt", "Pt", "Pt", "Pt", "Re", "Pt", "Pt", "Pt", "Pt", "Pt", "Pt", "Pt", "Pt", "Pt", "Pt", "Pt", "Pt", "Pt", "Pt", "Pt", "Pt", "Pt", "Pt", "Pt", "Pt", "Pt", "Pt", "Pt", "Pt", "Pt", "Pt", "Pt", "Pt", "Pt", "Pt", "Pt", "Pt", "Pt", "Pt", "Pt", "Pt", "Pt", "Pt", "Pt", "Pt", "Pt", "Pt", "Pt", "Pt", "Pt", "Pt", "Pt", "Pt", "Pt", "Pt", "Pt", "Pt", "Pt", "Pt", "Pt", "Pt", "Pt", "Pt", "Pt", "Pt", "Pt", "Pt", "Pt", "Pt", "Pt", "Pt", "Pt", "Pt", "Pt", "Pt", "Pt", "Pt", "Pt", "Pt", "Pt", "Pt", "Pt", "Pt", "Pt", "Pt", "Pt", "Pt", "Pt", "Pt", "Pt", "Pt", "Pt", "Pt", "Pt"], "cell": [[8.357578, -2.785859, 0.0], [2.785859, 8.357578, 0.0], [0.0, 0.0, 20.254744]], "positions": [[8.411666, 2.791544, 16.398505], [2.739923, 2.814017, 16.398505], [2.80032, 5.547319, 16.400035], [5.575795, 2.80278, 16.034391], [8.35127, 0.058242, 16.400035], [9.769104, 4.267698, 18.318299], [4.240554, 4.212499, 18.296949], [6.911035, 1.393062, 18.296949], [1.382484, 1.337862, 18.318299], [1.397006, 4.19571, 18.375431], [8.361654, -2.768938, 0.01531], [8.391882, -0.056695, 0.01531], [8.324742, 2.778488, 0.01531], [2.826847, 2.827073, 0.01531], [2.759707, 5.662256, 0.01531], [1.382484, 1.337862, 1.967066], [9.754584, 1.409851, 1.909934], [9.769104, 4.267698, 1.967066], [4.240554, 4.212499, 1.988416], [6.911035, 1.393062, 1.988416], [2.739923, 2.814017, 3.88686], [2.80032, 5.547319, 3.88533], [8.361654, -2.768938, 4.258624], [8.35127, 0.058242, 3.88533], [8.411666, 2.791544, 3.88686], [3.105185, 6.462307, 14.024394], [8.046404, -0.856748, 14.024394], [7.485212, 3.137667, 14.028144], [9.754584, 1.409851, 14.390885], [3.666377, 2.467894, 14.028144], [7.851314, 1.099479, 12.124701], [1.712017, 2.286921, 12.124848], [9.439571, 3.318639, 12.124848], [3.300275, 4.506082, 12.124701], [8.361654, -2.768938, 12.047448], [9.754584, 1.409851, 10.142682], [3.616309, 2.544684, 10.142682], [3.044316, 6.413559, 10.142682], [8.107273, -0.807997, 10.142682], [7.535281, 3.060877, 10.142682], [3.300275, 4.506082, 8.160664], [5.575795, 2.80278, 8.233814], [7.851314, 1.099479, 8.160664], [1.712017, 2.286921, 8.160517], [9.439571, 3.318639, 8.160517], [8.046404, -0.856748, 6.260971], [7.485212, 3.137667, 6.257221], [9.754584, 1.409851, 5.89448], [3.666377, 2.467894, 6.257221], [3.105185, 6.462307, 6.260971], [2.831256, 0.027305, 16.400035], [8.320334, 5.578255, 16.400035], [5.564558, -0.033091, 16.398505], [8.361654, -2.768938, 16.026741], [5.587032, 5.638652, 16.398505], [4.166076, 1.46754, 18.296949], [7.040713, -1.39053, 18.318299], [4.110876, 6.99609, 18.318299], [6.985513, 4.138021, 18.296949], [4.182865, -1.376009, 18.375431], [5.575795, 2.80278, 0.01531], [5.600087, 5.551729, 0.01531], [2.716319, -0.013307, 0.01531], [8.43527, 5.618868, 0.01531], [5.551503, 0.053832, 0.01531], [6.985513, 4.138021, 1.988416], [4.182865, -1.376009, 1.909934], [4.166076, 1.46754, 1.988416], [7.040713, -1.39053, 1.967066], [4.110876, 6.99609, 1.967066], [8.320334, 5.578255, 3.88533], [5.564558, -0.033091, 3.88686], [5.575795, 2.80278, 4.250974], [5.587032, 5.638652, 3.88686], [2.831256, 0.027305, 3.88533], [5.910681, 0.893363, 14.028144], [5.240908, 4.712199, 14.028144], [1.916268, 0.332172, 14.024394], [4.182865, -1.376009, 14.390885], [9.235322, 5.27339, 14.024394], [5.059935, 6.666557, 12.124848], [7.279096, 5.0783, 12.124701], [3.872493, 0.527262, 12.124701], [6.091654, -1.060997, 12.124848], [5.575795, 2.80278, 12.051551], [4.182865, -1.376009, 10.142682], [9.186574, 5.334258, 10.142682], [5.833891, 0.843294, 10.142682], [5.317698, 4.762266, 10.142682], [1.965016, 0.271303, 10.142682], [6.091654, -1.060997, 8.160517], [8.361654, -2.768938, 8.237916], [5.059935, 6.666557, 8.160517], [7.279096, 5.0783, 8.160664], [3.872493, 0.527262, 8.160664], [5.240908, 4.712199, 6.257221], [1.916268, 0.332172, 6.260971], [4.182865, -1.376009, 5.89448], [9.235322, 5.27339, 6.260971], [5.910681, 0.893363, 6.257221]]}, "relaxed_by_dft_angstrom": {"symbols": ["Pt", "Pt", "Pt", "Pt", "Pt", "Pt", "Pt", "Pt", "Pt", "Pt", "Re", "Pt", "Pt", "Pt", "Pt", "Pt", "Pt", "Pt", "Pt", "Pt", "Pt", "Pt", "Pt", "Pt", "Pt", "Pt", "Pt", "Pt", "Pt", "Pt", "Pt", "Pt", "Pt", "Pt", "Pt", "Pt", "Pt", "Pt", "Pt", "Pt", "Pt", "Pt", "Pt", "Pt", "Pt", "Pt", "Pt", "Pt", "Pt", "Pt", "Pt", "Pt", "Pt", "Pt", "Pt", "Pt", "Pt", "Pt", "Pt", "Pt", "Pt", "Pt", "Pt", "Pt", "Pt", "Pt", "Pt", "Pt", "Pt", "Pt", "Pt", "Pt", "Pt", "Pt", "Pt", "Pt", "Pt", "Pt", "Pt", "Pt", "Pt", "Pt", "Pt", "Pt", "Pt", "Pt", "Pt", "Pt", "Pt", "Pt", "Pt", "Pt", "Pt", "Pt", "Pt", "Pt", "Pt", "Pt", "Pt", "Pt"], "cell": [[8.357578, -2.785859, 0.0], [2.785859, 8.357578, 0.0], [0.0, 0.0, 20.254744]], "positions": [[8.405953, 2.789501, 16.401013], [2.745636, 2.81606, 16.401013], [2.79675, 5.554336, 16.401843], [5.575795, 2.80278, 16.038995], [8.354839, 0.051225, 16.401843], [9.775389, 4.263672, 18.322672], [4.241347, 4.217275, 18.295532], [6.910242, 1.388286, 18.295532], [1.3762, 1.341889, 18.322672], [1.397006, 4.19571, 18.376497], [8.361654, -2.768938, 0.01531], [8.38973, -0.05681, 0.01531], [8.313046, 2.766481, 0.01531], [2.838543, 2.839079, 0.01531], [2.76186, 5.662371, 0.01531], [1.3762, 1.341889, 1.962693], [9.754584, 1.409851, 1.908868], [9.775389, 4.263672, 1.962693], [4.241347, 4.217275, 1.989833], [6.910242, 1.388286, 1.989833], [2.745636, 2.81606, 3.884351], [2.79675, 5.554336, 3.883521], [8.361654, -2.768938, 4.277754], [8.354839, 0.051225, 3.883521], [8.405953, 2.789501, 3.884351], [3.101789, 6.457011, 14.020094], [8.0498, -0.85145, 14.020094], [7.487324, 3.134509, 14.030248], [9.754584, 1.409851, 14.395839], [3.664265, 2.471052, 14.030248], [7.84874, 1.10115, 12.123955], [1.710183, 2.288336, 12.124688], [9.441406, 3.317225, 12.124688], [3.302849, 4.504411, 12.123955], [8.361654, -2.768938, 12.04619], [9.754584, 1.409851, 10.142682], [3.615902, 2.545641, 10.142682], [3.046477, 6.413074, 10.142682], [8.105112, -0.807514, 10.142682], [7.535687, 3.059919, 10.142682], [3.302849, 4.504411, 8.16141], [5.575795, 2.80278, 8.233129], [7.84874, 1.10115, 8.16141], [1.710183, 2.288336, 8.160677], [9.441406, 3.317225, 8.160677], [8.0498, -0.85145, 6.265271], [7.487324, 3.134509, 6.255117], [9.754584, 1.409851, 5.889526], [3.664265, 2.471052, 6.255117], [3.101789, 6.457011, 6.265271], [2.824239, 0.023736, 16.401843], [8.32735, 5.581825, 16.401843], [5.562515, -0.027378, 16.401013], [8.361654, -2.768938, 16.00761], [5.589074, 5.632939, 16.401013], [4.1613, 1.468333, 18.295532], [7.036686, -1.396814, 18.322672], [4.114903, 7.002375, 18.322672], [6.990289, 4.137228, 18.295532], [4.182865, -1.376009, 18.376497], [5.575795, 2.80278, 0.01531], [5.612094, 5.540032, 0.01531], [2.716204, -0.011155, 0.01531], [8.435385, 5.616715, 0.01531], [5.539496, 0.065529, 0.01531], [6.990289, 4.137228, 1.989833], [4.182865, -1.376009, 1.908868], [4.1613, 1.468333, 1.989833], [7.036686, -1.396814, 1.962693], [4.114903, 7.002375, 1.962693], [8.32735, 5.581825, 3.883521], [5.562515, -0.027378, 3.884351], [5.575795, 2.80278, 4.246369], [5.589074, 5.632939, 3.884351], [2.824239, 0.023736, 3.883521], [5.907523, 0.891251, 14.030248], [5.244066, 4.71431, 14.030248], [1.921564, 0.328775, 14.020094], [4.182865, -1.376009, 14.395839], [9.230025, 5.276786, 14.020094], [5.06135, 6.668392, 12.124688], [7.277425, 5.075726, 12.123955], [3.874164, 0.529835, 12.123955], [6.090239, -1.062831, 12.124688], [5.575795, 2.80278, 12.052236], [4.182865, -1.376009, 10.142682], [9.186089, 5.332098, 10.142682], [5.832934, 0.842888, 10.142682], [5.318656, 4.762673, 10.142682], [1.965501, 0.273463, 10.142682], [6.090239, -1.062831, 8.160677], [8.361654, -2.768938, 8.239175], [5.06135, 6.668392, 8.160677], [7.277425, 5.075726, 8.16141], [3.874164, 0.529835, 8.16141], [5.244066, 4.71431, 6.255117], [1.921564, 0.328775, 6.265271], [4.182865, -1.376009, 5.889526], [9.230025, 5.276786, 6.265271], [5.907523, 0.891251, 6.255117]]}}, {"cell": "Σ5(100) twist boundary with one Re", "site": "in place of one Pt, 0.1 Å from site 3, with like sites only 2.73 Å apart, 12 neighbours at 2.68–2.90 Å and the next at 3.94", "energy_from_the_grain_eV": -0.001, "k_mesh": [4, 4, 2], "energy_eV": -1252017.20994232, "stress_GPa": [[2.5995, 0.0178, -0.0928], [0.0178, 2.6061, -0.0229], [-0.0928, -0.0229, -0.6999]], "total_site_moment_bohr_magnetons": 0.0, "start_made_by": "relaxation in the learned potential PET-OMat", "start_angstrom": {"symbols": ["Pt", "Pt", "Pt", "Pt", "Pt", "Pt", "Pt", "Pt", "Pt", "Pt", "Pt", "Pt", "Pt", "Pt", "Pt", "Pt", "Pt", "Pt", "Pt", "Pt", "Pt", "Pt", "Pt", "Pt", "Pt", "Pt", "Pt", "Pt", "Pt", "Pt", "Pt", "Pt", "Pt", "Pt", "Pt", "Pt", "Pt", "Pt", "Pt", "Pt", "Pt", "Pt", "Pt", "Pt", "Pt", "Pt", "Pt", "Pt", "Pt", "Pt", "Pt", "Pt", "Pt", "Pt", "Pt", "Pt", "Pt", "Pt", "Pt", "Pt", "Pt", "Pt", "Pt", "Pt", "Pt", "Pt", "Pt", "Pt", "Re", "Pt", "Pt", "Pt", "Pt", "Pt", "Pt", "Pt", "Pt", "Pt", "Pt", "Pt", "Pt", "Pt", "Pt", "Pt", "Pt", "Pt", "Pt", "Pt", "Pt", "Pt", "Pt", "Pt", "Pt", "Pt", "Pt", "Pt", "Pt", "Pt", "Pt", "Pt"], "cell": [[8.357578, -2.785859, 0.0], [2.785859, 8.357578, 0.0], [0.0, 0.0, 20.254744]], "positions": [[8.418424, 2.809905, 16.400266], [2.712926, 2.806063, 16.38239], [2.81358, 5.542398, 16.384254], [5.556516, 2.788401, 16.034801], [8.343994, 0.079792, 16.390227], [9.752255, 4.24738, 18.298895], [4.229806, 4.186909, 18.288573], [6.909807, 1.394928, 18.305577], [1.387871, 1.356058, 18.299174], [1.38783, 4.192745, 18.375566], [8.326551, -2.7534, 0.04493], [8.346852, -0.03166, 0.063601], [8.337027, 2.791113, 0.02921], [2.785969, 2.806021, 0.026019], [2.77519, 5.613098, 0.015908], [1.312607, 1.333508, 2.00727], [9.763367, 1.423288, 1.921685], [9.744023, 4.299774, 2.004684], [4.227358, 4.193173, 1.999058], [6.920273, 1.371746, 1.98618], [2.698412, 2.792099, 3.896398], [2.792877, 5.541171, 3.892385], [8.309922, -2.72709, 4.180688], [8.305851, 0.044156, 3.865926], [8.415728, 2.791929, 3.884168], [3.118931, 6.470683, 14.01925], [8.046716, -0.860627, 14.025595], [7.487617, 3.129007, 14.032189], [9.750283, 1.422093, 14.376824], [3.669074, 2.480106, 14.025026], [7.855553, 1.099629, 12.123704], [1.718475, 2.289379, 12.124621], [9.44885, 3.319009, 12.123319], [3.31283, 4.509868, 12.120562], [8.369609, -2.768058, 12.046293], [9.767879, 1.412007, 10.143723], [3.628705, 2.543517, 10.143462], [3.05812, 6.416852, 10.14052], [8.115945, -0.805889, 10.143102], [7.548632, 3.061156, 10.137893], [3.321261, 4.505942, 8.165443], [5.586815, 2.800441, 8.231225], [7.863207, 1.103444, 8.161892], [1.726712, 2.28875, 8.163363], [9.458496, 3.319639, 8.155715], [8.066911, -0.843949, 6.265034], [7.494394, 3.13045, 6.252714], [9.770336, 1.423226, 5.909992], [3.672952, 2.482556, 6.25107], [3.121784, 6.477882, 6.253225], [2.843332, 0.022103, 16.400079], [8.305183, 5.571831, 16.392094], [5.576989, -0.041244, 16.390455], [8.365406, -2.770382, 16.039153], [5.577601, 5.629687, 16.386104], [4.174773, 1.452395, 18.305925], [7.017025, -1.379097, 18.284636], [4.129234, 6.977948, 18.301179], [6.966011, 4.131806, 18.302687], [4.183921, -1.380688, 18.373545], [5.562968, 2.786127, 0.025228], [5.592043, 5.559562, 0.020105], [2.759634, 0.004784, 0.028174], [8.38946, 5.608267, 0.045637], [5.587662, 0.003901, 0.059026], [6.952434, 4.128477, 2.001535], [4.205779, -1.369063, 1.922644], [4.151219, 1.478428, 1.996381], [6.978922, -1.371323, 1.988894], [4.1348, 6.957048, 1.983944], [8.314785, 5.599999, 3.878941], [5.568553, -0.044759, 3.864314], [5.571556, 2.796479, 4.239052], [5.563621, 5.65413, 3.89406], [2.824359, 0.029968, 3.882019], [5.905922, 0.891244, 14.025271], [5.256542, 4.709068, 14.020436], [1.922578, 0.341324, 14.028117], [4.18445, -1.377351, 14.382693], [9.243097, 5.269201, 14.025483], [5.072246, 6.67118, 12.121203], [7.288977, 5.074432, 12.121018], [3.88008, 0.531517, 12.122477], [6.097373, -1.062876, 12.122846], [5.585362, 2.802095, 12.04687], [4.19364, -1.373641, 10.13596], [9.19543, 5.334304, 10.13996], [5.845628, 0.842636, 10.14062], [5.332722, 4.764442, 10.139055], [1.976869, 0.274508, 10.14079], [6.10204, -1.057821, 8.153229], [8.37017, -2.762909, 8.238775], [5.07006, 6.673929, 8.154929], [7.292998, 5.077539, 8.154243], [3.885256, 0.532688, 8.152554], [5.262021, 4.714227, 6.258267], [1.909175, 0.339917, 6.251304], [4.188745, -1.366389, 5.898463], [9.253361, 5.272281, 6.255729], [5.913376, 0.894171, 6.24482]]}, "relaxed_by_dft_angstrom": {"symbols": ["Pt", "Pt", "Pt", "Pt", "Pt", "Pt", "Pt", "Pt", "Pt", "Pt", "Pt", "Pt", "Pt", "Pt", "Pt", "Pt", "Pt", "Pt", "Pt", "Pt", "Pt", "Pt", "Pt", "Pt", "Pt", "Pt", "Pt", "Pt", "Pt", "Pt", "Pt", "Pt", "Pt", "Pt", "Pt", "Pt", "Pt", "Pt", "Pt", "Pt", "Pt", "Pt", "Pt", "Pt", "Pt", "Pt", "Pt", "Pt", "Pt", "Pt", "Pt", "Pt", "Pt", "Pt", "Pt", "Pt", "Pt", "Pt", "Pt", "Pt", "Pt", "Pt", "Pt", "Pt", "Pt", "Pt", "Pt", "Pt", "Re", "Pt", "Pt", "Pt", "Pt", "Pt", "Pt", "Pt", "Pt", "Pt", "Pt", "Pt", "Pt", "Pt", "Pt", "Pt", "Pt", "Pt", "Pt", "Pt", "Pt", "Pt", "Pt", "Pt", "Pt", "Pt", "Pt", "Pt", "Pt", "Pt", "Pt", "Pt"], "cell": [[8.357578, -2.785859, 0.0], [2.785859, 8.357578, 0.0], [0.0, 0.0, 20.254744]], "positions": [[8.412897, 2.813743, 16.398648], [2.715707, 2.800946, 16.387847], [2.807543, 5.5422, 16.384488], [5.557294, 2.79065, 16.039183], [8.346148, 0.085688, 16.38266], [9.750978, 4.24953, 18.297971], [4.227557, 4.18388, 18.289919], [6.917505, 1.392557, 18.309364], [1.384042, 1.362219, 18.300093], [1.388216, 4.197789, 18.37417], [8.326297, -2.745839, 0.042343], [8.345159, -0.032452, 0.068851], [8.339754, 2.789354, 0.032257], [2.782468, 2.809288, 0.024561], [2.78098, 5.618456, 0.011943], [1.302529, 1.331511, 2.017927], [9.777383, 1.425717, 1.922609], [9.758018, 4.296977, 2.004164], [4.22758, 4.189213, 2.003521], [6.921298, 1.370936, 1.982297], [2.695519, 2.790677, 3.900788], [2.800521, 5.544135, 3.893315], [8.310157, -2.728591, 4.190768], [8.299922, 0.041134, 3.868339], [8.418048, 2.788015, 3.87574], [3.118018, 6.473023, 14.023168], [8.049751, -0.858582, 14.022807], [7.485277, 3.125697, 14.030105], [9.749783, 1.426085, 14.374449], [3.665645, 2.483563, 14.025911], [7.854268, 1.101889, 12.122428], [1.71659, 2.289128, 12.124696], [9.449743, 3.319669, 12.12438], [3.313537, 4.510479, 12.122884], [8.370144, -2.771475, 12.047139], [9.769206, 1.412961, 10.144939], [3.627267, 2.541507, 10.143553], [3.059666, 6.416014, 10.138987], [8.11458, -0.806624, 10.143541], [7.546664, 3.061547, 10.137656], [3.321672, 4.50521, 8.16563], [5.586653, 2.798452, 8.228774], [7.862045, 1.108159, 8.164163], [1.721591, 2.288579, 8.164323], [9.460499, 3.321948, 8.153745], [8.0667, -0.840833, 6.267596], [7.500079, 3.127627, 6.248209], [9.774307, 1.42527, 5.91578], [3.671282, 2.484673, 6.253129], [3.119727, 6.480446, 6.251226], [2.84087, 0.018508, 16.402209], [8.294586, 5.570691, 16.387501], [5.574964, -0.036275, 16.391948], [8.364897, -2.765862, 16.037332], [5.570164, 5.629193, 16.388082], [4.178293, 1.447722, 18.311369], [7.017862, -1.384481, 18.263649], [4.127453, 6.980614, 18.298439], [6.961477, 4.132257, 18.301444], [4.187122, -1.380081, 18.373417], [5.561903, 2.783489, 0.023946], [5.594552, 5.557413, 0.015787], [2.760413, 0.008359, 0.027865], [8.389164, 5.600467, 0.044782], [5.599187, -0.004862, 0.057702], [6.946145, 4.12424, 2.003257], [4.205677, -1.369916, 1.918506], [4.143292, 1.484928, 1.994852], [6.970831, -1.368949, 2.007641], [4.149793, 6.948809, 1.980236], [8.322749, 5.601813, 3.873309], [5.565376, -0.044309, 3.86373], [5.577844, 2.793895, 4.23957], [5.570065, 5.652002, 3.896641], [2.828956, 0.025885, 3.880677], [5.90417, 0.888877, 14.025816], [5.257884, 4.709929, 14.021547], [1.924879, 0.34345, 14.029976], [4.183487, -1.376512, 14.379425], [9.239939, 5.271636, 14.025032], [5.0723, 6.673392, 12.122337], [7.286066, 5.073416, 12.118608], [3.882155, 0.531044, 12.123823], [6.099136, -1.06573, 12.121697], [5.583804, 2.801544, 12.048218], [4.192718, -1.374333, 10.135439], [9.195667, 5.331642, 10.139209], [5.844967, 0.841833, 10.140107], [5.329121, 4.763099, 10.138462], [1.975568, 0.274708, 10.140807], [6.10358, -1.058891, 8.153169], [8.372764, -2.765106, 8.236711], [5.071487, 6.675391, 8.150315], [7.289371, 5.075044, 8.156261], [3.883918, 0.53302, 8.153481], [5.264675, 4.71174, 6.257508], [1.90836, 0.34486, 6.245615], [4.18828, -1.367119, 5.904728], [9.245602, 5.277377, 6.256173], [5.908742, 0.894708, 6.243167]]}}, {"cell": "Σ5(100) twist boundary with one Re", "site": "in place of one Pt, 0.2 Å from site 1, with like sites only 2.56 Å apart, 10 neighbours at 2.49–2.97 Å and the next at 3.66", "energy_from_the_grain_eV": 0.107, "k_mesh": [4, 4, 2], "energy_eV": -1252017.103646502, "stress_GPa": [[2.5838, -0.0638, 0.2093], [-0.0638, 2.4674, -0.1537], [0.2093, -0.1537, -0.9124]], "total_site_moment_bohr_magnetons": 0.0, "start_made_by": "relaxation in the learned potential PET-OMat", "start_angstrom": {"symbols": ["Pt", "Pt", "Pt", "Pt", "Pt", "Pt", "Pt", "Pt", "Pt", "Pt", "Pt", "Pt", "Pt", "Pt", "Pt", "Pt", "Pt", "Pt", "Pt", "Pt", "Pt", "Pt", "Pt", "Pt", "Pt", "Pt", "Pt", "Pt", "Pt", "Pt", "Pt", "Pt", "Pt", "Pt", "Pt", "Pt", "Pt", "Pt", "Pt", "Pt", "Pt", "Pt", "Pt", "Pt", "Pt", "Pt", "Pt", "Pt", "Pt", "Pt", "Pt", "Pt", "Pt", "Pt", "Pt", "Pt", "Pt", "Pt", "Pt", "Pt", "Pt", "Pt", "Pt", "Pt", "Pt", "Pt", "Pt", "Pt", "Pt", "Pt", "Pt", "Pt", "Pt", "Pt", "Pt", "Pt", "Pt", "Pt", "Pt", "Pt", "Pt", "Pt", "Pt", "Pt", "Pt", "Pt", "Pt", "Pt", "Pt", "Pt", "Pt", "Pt", "Pt", "Pt", "Pt", "Pt", "Pt", "Pt", "Re", "Pt"], "cell": [[8.357578, -2.785859, 0.0], [2.785859, 8.357578, 0.0], [0.0, 0.0, 20.254744]], "positions": [[8.434487, 2.804175, 16.381903], [2.746181, 2.787054, 16.396175], [2.819114, 5.522113, 16.386589], [5.584113, 2.800647, 16.037735], [8.372095, 0.063917, 16.392839], [9.776555, 4.238535, 18.289788], [4.264845, 4.186116, 18.292647], [6.937804, 1.394748, 18.291472], [1.417296, 1.343317, 18.293309], [1.419544, 4.190532, 18.36794], [8.384521, -2.783294, 0.021663], [8.396534, -0.015332, 0.01598], [8.369271, 2.781859, 0.023275], [2.844431, 2.798555, 0.011048], [2.8154, 5.597536, 0.017162], [1.424318, 1.33798, 1.985691], [9.794698, 1.394019, 1.908345], [9.795012, 4.234837, 2.008965], [4.284339, 4.173998, 1.992797], [6.938818, 1.392598, 1.997815], [2.767085, 2.761506, 3.877845], [2.854794, 5.488064, 3.907267], [8.381796, -2.770439, 4.254172], [8.39998, 0.066631, 3.884198], [8.465853, 2.775536, 3.882174], [3.088394, 6.475958, 14.022469], [8.027121, -0.84905, 14.023195], [7.470584, 3.143097, 14.026181], [9.741581, 1.412444, 14.380812], [3.655932, 2.48744, 14.026352], [7.829036, 1.114108, 12.115403], [1.693352, 2.285449, 12.127235], [9.4135, 3.332678, 12.114448], [3.256145, 4.517647, 12.129074], [8.347967, -2.754877, 12.044217], [9.720532, 1.431824, 10.119495], [3.588301, 2.56491, 10.142007], [3.014554, 6.431396, 10.134991], [8.081958, -0.785837, 10.134463], [7.498248, 3.077179, 10.140658], [3.259159, 4.538287, 8.139464], [5.550077, 2.825338, 8.224867], [7.815645, 1.119, 8.129561], [1.663592, 2.306702, 8.143803], [9.396456, 3.37731, 8.131357], [7.935273, -0.891429, 6.212071], [7.508792, 3.1903, 6.229506], [9.74439, 1.414309, 5.905634], [3.631938, 2.485329, 6.26464], [2.980111, 6.556897, 6.236874], [2.866098, 0.021283, 16.388334], [8.317231, 5.569911, 16.390359], [5.607655, -0.052182, 16.3836], [8.367383, -2.774513, 16.035243], [5.58462, 5.64276, 16.391927], [4.205611, 1.448148, 18.287929], [7.042141, -1.386005, 18.293414], [4.14999, 6.96936, 18.2916], [6.996341, 4.125788, 18.291689], [4.203485, -1.389395, 18.366906], [5.606114, 2.781514, 0.014344], [5.624087, 5.550952, 0.024645], [2.791917, -0.011172, 0.013575], [8.412078, 5.582542, 0.019789], [5.58716, 0.016256, 0.022396], [7.024943, 4.133857, 2.014725], [4.227935, -1.405395, 1.941193], [4.21322, 1.431384, 1.997155], [7.042921, -1.398909, 2.010689], [4.164899, 6.964032, 2.004017], [8.409391, 5.51372, 4.024745], [5.618949, -0.080325, 3.910343], [5.614499, 2.793112, 4.25058], [5.622424, 5.627276, 3.885862], [2.875936, 0.000988, 3.905764], [5.893521, 0.910506, 14.025417], [5.227637, 4.729318, 14.030743], [1.904945, 0.341902, 14.034139], [4.178786, -1.367854, 14.375723], [9.226603, 5.280486, 14.016631], [5.033832, 6.685899, 12.119673], [7.251339, 5.095511, 12.125221], [3.867851, 0.549587, 12.128313], [6.07642, -1.044982, 12.118032], [5.547322, 2.839625, 12.054607], [4.148622, -1.354582, 10.145626], [9.158233, 5.34979, 10.156098], [5.813198, 0.85664, 10.12658], [5.276238, 4.785284, 10.135581], [1.938851, 0.290215, 10.13289], [6.051483, -1.077408, 8.136104], [8.319921, -2.736917, 8.215244], [5.010297, 6.680764, 8.137744], [7.237617, 5.090687, 8.15025], [3.838272, 0.545573, 8.164592], [5.188477, 4.702233, 6.236572], [1.901459, 0.35455, 6.255889], [4.204795, -1.45722, 5.920059], [9.159341, 5.329888, 6.419342], [5.846866, 0.920618, 6.255042]]}, "relaxed_by_dft_angstrom": {"symbols": ["Pt", "Pt", "Pt", "Pt", "Pt", "Pt", "Pt", "Pt", "Pt", "Pt", "Pt", "Pt", "Pt", "Pt", "Pt", "Pt", "Pt", "Pt", "Pt", "Pt", "Pt", "Pt", "Pt", "Pt", "Pt", "Pt", "Pt", "Pt", "Pt", "Pt", "Pt", "Pt", "Pt", "Pt", "Pt", "Pt", "Pt", "Pt", "Pt", "Pt", "Pt", "Pt", "Pt", "Pt", "Pt", "Pt", "Pt", "Pt", "Pt", "Pt", "Pt", "Pt", "Pt", "Pt", "Pt", "Pt", "Pt", "Pt", "Pt", "Pt", "Pt", "Pt", "Pt", "Pt", "Pt", "Pt", "Pt", "Pt", "Pt", "Pt", "Pt", "Pt", "Pt", "Pt", "Pt", "Pt", "Pt", "Pt", "Pt", "Pt", "Pt", "Pt", "Pt", "Pt", "Pt", "Pt", "Pt", "Pt", "Pt", "Pt", "Pt", "Pt", "Pt", "Pt", "Pt", "Pt", "Pt", "Pt", "Re", "Pt"], "cell": [[8.357578, -2.785859, 0.0], [2.785859, 8.357578, 0.0], [0.0, 0.0, 20.254744]], "positions": [[8.428322, 2.806438, 16.38564], [2.742013, 2.789662, 16.39007], [2.81176, 5.526369, 16.390414], [5.580018, 2.804444, 16.041981], [8.366163, 0.068508, 16.391502], [9.772485, 4.240824, 18.2891], [4.258738, 4.187167, 18.292898], [6.936164, 1.400816, 18.293011], [1.408548, 1.352362, 18.29057], [1.420445, 4.195545, 18.368711], [8.380779, -2.779374, 0.017858], [8.390461, -0.00826, 0.013547], [8.368174, 2.786044, 0.024425], [2.838036, 2.802817, 0.013346], [2.813724, 5.600353, 0.020567], [1.414663, 1.345045, 1.983801], [9.790169, 1.39321, 1.914973], [9.79687, 4.23318, 2.013312], [4.282535, 4.173985, 1.999211], [6.931952, 1.398878, 2.000214], [2.7546, 2.762099, 3.886839], [2.861798, 5.486531, 3.90978], [8.391823, -2.769783, 4.229707], [8.375735, 0.064072, 3.887813], [8.461301, 2.768613, 3.885498], [3.095919, 6.472935, 14.027337], [8.037448, -0.847984, 14.022403], [7.474444, 3.134651, 14.026698], [9.751426, 1.413162, 14.376726], [3.664195, 2.487106, 14.024246], [7.828598, 1.11339, 12.115908], [1.695478, 2.290987, 12.126966], [9.420133, 3.329882, 12.119574], [3.268284, 4.517198, 12.129764], [8.352376, -2.75437, 12.049358], [9.722632, 1.435261, 10.124197], [3.593947, 2.562613, 10.145336], [3.015374, 6.432182, 10.140034], [8.082076, -0.789363, 10.134026], [7.503029, 3.077178, 10.133102], [3.255545, 4.531981, 8.144846], [5.551128, 2.826623, 8.225487], [7.823909, 1.112898, 8.126388], [1.671868, 2.297696, 8.154369], [9.399012, 3.379097, 8.117603], [7.960829, -0.902201, 6.212976], [7.496786, 3.184434, 6.226137], [9.755778, 1.386706, 5.905634], [3.640681, 2.478606, 6.264027], [2.968454, 6.561825, 6.235482], [2.856395, 0.024712, 16.391232], [8.310481, 5.571332, 16.387908], [5.600221, -0.046554, 16.388768], [8.361536, -2.770451, 16.035794], [5.577587, 5.646387, 16.390167], [4.199062, 1.450516, 18.286923], [7.034957, -1.384009, 18.29063], [4.147596, 6.974052, 18.293475], [6.988625, 4.131679, 18.292298], [4.199503, -1.387629, 18.365897], [5.600127, 2.783955, 0.014214], [5.621305, 5.553248, 0.023076], [2.787612, -0.005028, 0.009355], [8.409561, 5.582647, 0.019607], [5.585108, 0.020217, 0.020097], [7.024699, 4.139377, 2.013538], [4.226881, -1.403126, 1.934569], [4.204427, 1.43555, 1.99612], [7.035716, -1.396657, 2.006339], [4.168134, 6.964316, 1.999508], [8.422833, 5.508594, 4.033493], [5.599313, -0.080588, 3.907718], [5.605187, 2.799489, 4.247236], [5.63868, 5.626176, 3.890682], [2.865672, -0.001351, 3.89725], [5.893532, 0.902744, 14.02652], [5.243609, 4.722996, 14.031745], [1.912223, 0.340986, 14.032799], [4.184924, -1.368947, 14.378453], [9.231826, 5.27933, 14.019297], [5.039394, 6.686608, 12.125908], [7.254, 5.090958, 12.127515], [3.871997, 0.547211, 12.127216], [6.07896, -1.05158, 12.122335], [5.555953, 2.832787, 12.049897], [4.154261, -1.357155, 10.142728], [9.154825, 5.344506, 10.164442], [5.823043, 0.847317, 10.124109], [5.281346, 4.787538, 10.13734], [1.940405, 0.289475, 10.140434], [6.05957, -1.090315, 8.118553], [8.313418, -2.742198, 8.213467], [5.002886, 6.686222, 8.142538], [7.231875, 5.089986, 8.13399], [3.852306, 0.546373, 8.171595], [5.164769, 4.711623, 6.238182], [1.923483, 0.343492, 6.258081], [4.206117, -1.449113, 5.932166], [9.165817, 5.331456, 6.406119], [5.862099, 0.92553, 6.249769]]}}], "run_times": ["r²SCAN equation of state in the DFT code (1 atoms): 10 s on 16 vCPUs (Intel Xeon).", "vibrations with the learned potential PET-OMat (108 atoms): 93 s on 16 vCPUs (AMD EPYC).", "search for sites, and vibrations, with the learned potential PET-OMat, 4 runs (88 to 108 atoms): 112 to 272 s each on 16 vCPUs (AMD EPYC).", "r²SCAN relaxation, 12 runs (88 to 108 atoms): 51 to 668 s each on 16 vCPUs (AMD EPYC, Intel Xeon).", "search for the boundary's structure with the learned potential PET-OMat, 3 runs (88 to 100 atoms): 73 to 100 s each on 16 vCPUs (AMD EPYC).", "r²SCAN relaxation, 2 runs (100 atoms): 240 to 453 s each on 60 vCPUs (AMD EPYC)."]}